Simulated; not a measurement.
{"series": "the In vacancy in a stack of In₀.₅Ga₀.₅As on InP(001), by its depth at interface 1, the (001) interface of In₀.₅Ga₀.₅As under InP", "what_changes": "its depth, and with it the local bonds and strain, and the potential of any built-in field, which in a glass is an accident of this small cell", "about": "These values are gathered from the members' own records, and the series may have further members that aren't given here. A pair of members is compared in the methods that have both. The methods disagree on it if two put it in opposite orders, each by more than any stated margin, and it's otherwise too close to tell if one is within that margin. Signs are counted likewise. A percentage is null where the mean size is within the margin. Agreement between methods doesn't show that they're right.", "quantities": [{"quantity": "the level +3/+2, in eV over the valence edge of In₀.₅Ga₀.₅As", "methods_and_checks": ["Plane-wave PAW DFT, with waves that fade out about a cutoff of 510 eV and end at 561, the one k-point (¼, ¼, ¼) and 0.01 eV of Gaussian smearing. The meta-GGA r²SCAN and the screened hybrid HSE06 each relaxed all the atoms, at a fixed lattice. Each cell is a periodic stack of 200 to 350 atoms or so, and a charge's images are corrected for in a model of layered dielectrics. Each charge has the lowest form that a search found near that site with the charge kept at the defect. Where a level lies outside the stack's gap, one of its charges is only metastable, and may lie several eV over a form that gives its carrier to the bands. A layer's band edges are calculated apart, in the same functional on a k-mesh, and lined up by the potential at its inner atoms. They are the bulk material's, and lack a thin layer's confinement, though a monolayer's are those of the lone sheet. A crystal's have r²SCAN's shift from spin–orbit coupling, which nothing else has, and a glass's lie in the tails of its bands. Against 10 measured levels of dangling bonds at Si and SiC under SiO₂, HSE06 was 0.58 eV off on average (28% of the gap). That failed our check, as it did no better between like cases than predicting no change. On Si its +1/0 levels were on average 0.31 eV too low (28%), and its 0/−1 levels 0.13 eV too high (12%). On SiC those of a C adatom over a second-layer C, which may not be the measured centre, were 2.01 eV too high (62%). Against 46 measured levels of main-group defects in bulk crystals, placed in the middle of such stacks' channels, HSE06 gave a value for 43, and was 0.13 eV off on average (7% of the gap). That missed our marks, but beat predicting no change between like cases. Against 24 measured levels of transition metals placed likewise, HSE06 was 0.18 eV off on average (13% of the gap). That passed our check. Against 7 measured valence offsets of heterojunctions, HSE06 was 0.12 eV off on average (23% of their size). That missed our marks, but beat predicting no change between like cases. HSE06's isotropic hyperfine couplings were a median of 22% from 9 measured ones. That missed our marks, but beat predicting no change between like cases."], "members": [{"member": "8.1 Å into the In₀.₅Ga₀.₅As from interface 1, the (001) interface of In₀.₅Ga₀.₅As under InP (at In57, which was bonded to four As)", "note": "In HSE06 these two charges are never the lowest together. In HSE06's charge +3, +2, +1 and 0 a neighbouring As has moved into the vacant site and left its own, which makes another defect. So a level between such a charge and another joins two different defects. A cell of twice the area moves HSE06's energy of charge +1 by +0.16 eV, so the values aren't converged to better than that.", "HSE06": 0.27, "HISS": 0.45, "TASK": 0.12, "r²SCAN": 0.01}, {"member": "5.1 Å into the In₀.₅Ga₀.₅As from interface 1, the (001) interface of In₀.₅Ga₀.₅As under InP (at In73, which was bonded to four As)", "note": "In HSE06 these two charges are never the lowest together. In HSE06's charge +3, +2, +1 and 0 a neighbouring As has moved into the vacant site and left its own, which makes another defect. So a level between such a charge and another joins two different defects. A cell of twice the area moves HSE06's energy of charge +1 by +0.16 eV, so the values aren't converged to better than that.", "HSE06": 0.28, "HISS": 0.45, "TASK": 0.12, "r²SCAN": 0.02}, {"member": "2.2 Å into the In₀.₅Ga₀.₅As from interface 1, the (001) interface of In₀.₅Ga₀.₅As under InP (at In89, which was bonded to four As)", "note": "In HSE06 these two charges are never the lowest together. In r²SCAN charge −3 lies 0.16 eV lower, by its relaxation alone, once the defect has moved to a site nearby, which isn't counted here. In HSE06's charge +3, +2, +1 and 0 a neighbouring As has moved into the vacant site and left its own, which makes another defect. So a level between such a charge and another joins two different defects. A cell of twice the area moves HSE06's energy of charge 0 by +0.16 eV, so the values aren't converged to better than that.", "HSE06": 0.14, "HISS": 0.36, "TASK": -0.04, "r²SCAN": -0.13}, {"member": "0.8 Å into the InP from interface 1, the (001) interface of In₀.₅Ga₀.₅As under InP (at In112, which was bonded to two As and two P)", "note": "In HSE06 these two charges are never the lowest together. In HSE06's charge +3, +2 and 0 a neighbouring As has moved into the vacant site and left its own, which makes another defect. So a level between such a charge and another joins two different defects. In HSE06's charge +1 a neighbouring P has moved into the vacant site and left its own, which makes another defect. So a level between such a charge and another joins two different defects. A cell of twice the area moves HSE06's energy of charge +1 by +0.15 eV, so the values aren't converged to better than that.", "HSE06": 0.21, "HISS": 0.41, "TASK": -0.01}, {"member": "6.7 Å into the InP from interface 1, the (001) interface of In₀.₅Ga₀.₅As under InP (at In144, which was bonded to four P)", "note": "In HSE06 these two charges are never the lowest together. In HSE06's charge +3, +2, +1, 0 and −1 a neighbouring P has moved into the vacant site and left its own, which makes another defect. So a level between such a charge and another joins two different defects. In charge 0 the atoms ended in different forms in HSE06 and r²SCAN, so part of their difference is one of structure. A cell of twice the area moves HSE06's energy of charge −1 by +0.18 eV, so the values aren't converged to better than that.", "HSE06": 0.22, "HISS": 0.4, "TASK": -0.01}], "agreement": {"margin": 0.05, "HISS against HSE06": {"on_each_member's_sign": {"agree": 5, "disagree": 0}, "on_each_pair's_order": {"agree": 2, "disagree": 0, "too_close_to_tell": 8}, "mean_difference": 0.19, "mean_absolute_difference_as_percent_of_the_mean_size": 84.8, "mean_absolute_difference_in_changes_between_members_as_percent_of_their_mean_size": 35.3}, "TASK against HSE06": {"on_each_member's_sign": {"agree": 2, "disagree": 0, "too_close_to_tell": 3}, "on_each_pair's_order": {"agree": 5, "disagree": 0, "too_close_to_tell": 5}, "mean_difference": -0.188, "mean_absolute_difference_as_percent_of_the_mean_size": 83.9, "mean_absolute_difference_in_changes_between_members_as_percent_of_their_mean_size": 64.7}, "r²SCAN against HSE06": {"on_each_member's_sign": {"agree": 0, "disagree": 1, "too_close_to_tell": 2}, "on_each_pair's_order": {"agree": 2, "disagree": 0, "too_close_to_tell": 1}, "mean_difference": -0.263, "mean_absolute_difference_as_percent_of_the_mean_size": 114.5, "mean_absolute_difference_in_changes_between_members_as_percent_of_their_mean_size": 7.1}}}, {"quantity": "the level +3/+1, in eV over the valence edge of In₀.₅Ga₀.₅As", "methods_and_checks": ["Plane-wave PAW DFT, with waves that fade out about a cutoff of 510 eV and end at 561, the one k-point (¼, ¼, ¼) and 0.01 eV of Gaussian smearing. The meta-GGA r²SCAN and the screened hybrid HSE06 each relaxed all the atoms, at a fixed lattice. Each cell is a periodic stack of 200 to 350 atoms or so, and a charge's images are corrected for in a model of layered dielectrics. Each charge has the lowest form that a search found near that site with the charge kept at the defect. Where a level lies outside the stack's gap, one of its charges is only metastable, and may lie several eV over a form that gives its carrier to the bands. A layer's band edges are calculated apart, in the same functional on a k-mesh, and lined up by the potential at its inner atoms. They are the bulk material's, and lack a thin layer's confinement, though a monolayer's are those of the lone sheet. A crystal's have r²SCAN's shift from spin–orbit coupling, which nothing else has, and a glass's lie in the tails of its bands. Against 10 measured levels of dangling bonds at Si and SiC under SiO₂, HSE06 was 0.58 eV off on average (28% of the gap). That failed our check, as it did no better between like cases than predicting no change. On Si its +1/0 levels were on average 0.31 eV too low (28%), and its 0/−1 levels 0.13 eV too high (12%). On SiC those of a C adatom over a second-layer C, which may not be the measured centre, were 2.01 eV too high (62%). Against 46 measured levels of main-group defects in bulk crystals, placed in the middle of such stacks' channels, HSE06 gave a value for 43, and was 0.13 eV off on average (7% of the gap). That missed our marks, but beat predicting no change between like cases. Against 24 measured levels of transition metals placed likewise, HSE06 was 0.18 eV off on average (13% of the gap). That passed our check. Against 7 measured valence offsets of heterojunctions, HSE06 was 0.12 eV off on average (23% of their size). That missed our marks, but beat predicting no change between like cases. HSE06's isotropic hyperfine couplings were a median of 22% from 9 measured ones. That missed our marks, but beat predicting no change between like cases."], "members": [{"member": "8.1 Å into the In₀.₅Ga₀.₅As from interface 1, the (001) interface of In₀.₅Ga₀.₅As under InP (at In57, which was bonded to four As)", "note": "In HSE06's charge +3, +2, +1 and 0 a neighbouring As has moved into the vacant site and left its own, which makes another defect. So a level between such a charge and another joins two different defects. A cell of twice the area moves HSE06's energy of charge +1 by +0.16 eV, so the values aren't converged to better than that.", "HSE06": 0.04, "HISS": 0.25, "TASK": -0.12, "r²SCAN": -0.19}, {"member": "5.1 Å into the In₀.₅Ga₀.₅As from interface 1, the (001) interface of In₀.₅Ga₀.₅As under InP (at In73, which was bonded to four As)", "note": "In HSE06's charge +3, +2, +1 and 0 a neighbouring As has moved into the vacant site and left its own, which makes another defect. So a level between such a charge and another joins two different defects. A cell of twice the area moves HSE06's energy of charge +1 by +0.16 eV, so the values aren't converged to better than that.", "HSE06": 0.02, "HISS": 0.23, "TASK": -0.14, "r²SCAN": -0.21}, {"member": "2.2 Å into the In₀.₅Ga₀.₅As from interface 1, the (001) interface of In₀.₅Ga₀.₅As under InP (at In89, which was bonded to four As)", "note": "In r²SCAN charge −3 lies 0.16 eV lower, by its relaxation alone, once the defect has moved to a site nearby, which isn't counted here. In HSE06's charge +3, +2, +1 and 0 a neighbouring As has moved into the vacant site and left its own, which makes another defect. So a level between such a charge and another joins two different defects. A cell of twice the area moves HSE06's energy of charge 0 by +0.16 eV, so the values aren't converged to better than that.", "HSE06": -0.13, "HISS": 0.07, "TASK": -0.31, "r²SCAN": -0.36}, {"member": "0.8 Å into the InP from interface 1, the (001) interface of In₀.₅Ga₀.₅As under InP (at In112, which was bonded to two As and two P)", "note": "In HSE06's charge +3, +2 and 0 a neighbouring As has moved into the vacant site and left its own, which makes another defect. So a level between such a charge and another joins two different defects. In HSE06's charge +1 a neighbouring P has moved into the vacant site and left its own, which makes another defect. So a level between such a charge and another joins two different defects. A cell of twice the area moves HSE06's energy of charge +1 by +0.15 eV, so the values aren't converged to better than that.", "HSE06": -0.07, "HISS": 0.13, "TASK": -0.22, "r²SCAN": -0.3}, {"member": "6.7 Å into the InP from interface 1, the (001) interface of In₀.₅Ga₀.₅As under InP (at In144, which was bonded to four P)", "note": "In HSE06's charge +3, +2, +1, 0 and −1 a neighbouring P has moved into the vacant site and left its own, which makes another defect. So a level between such a charge and another joins two different defects. In charge 0 the atoms ended in different forms in HSE06 and r²SCAN, so part of their difference is one of structure. A cell of twice the area moves HSE06's energy of charge −1 by +0.18 eV, so the values aren't converged to better than that.", "HSE06": -0.14, "HISS": 0.05, "TASK": -0.33, "r²SCAN": -0.38}], "agreement": {"margin": 0.05, "HISS against HSE06": {"on_each_member's_sign": {"agree": 0, "disagree": 2, "too_close_to_tell": 3}, "on_each_pair's_order": {"agree": 8, "disagree": 0, "too_close_to_tell": 2}, "mean_difference": 0.202, "mean_absolute_difference_as_percent_of_the_mean_size": 252.5, "mean_absolute_difference_in_changes_between_members_as_percent_of_their_mean_size": 9.8}, "TASK against HSE06": {"on_each_member's_sign": {"agree": 3, "disagree": 0, "too_close_to_tell": 2}, "on_each_pair's_order": {"agree": 8, "disagree": 0, "too_close_to_tell": 2}, "mean_difference": -0.168, "mean_absolute_difference_as_percent_of_the_mean_size": 210.0, "mean_absolute_difference_in_changes_between_members_as_percent_of_their_mean_size": 19.6}, "r²SCAN against HSE06": {"on_each_member's_sign": {"agree": 3, "disagree": 0, "too_close_to_tell": 2}, "on_each_pair's_order": {"agree": 8, "disagree": 0, "too_close_to_tell": 2}, "mean_difference": -0.232, "mean_absolute_difference_as_percent_of_the_mean_size": 290.0, "mean_absolute_difference_in_changes_between_members_as_percent_of_their_mean_size": 3.9}}}, {"quantity": "the level +2/+1, in eV over the valence edge of In₀.₅Ga₀.₅As", "methods_and_checks": ["Plane-wave PAW DFT, with waves that fade out about a cutoff of 510 eV and end at 561, the one k-point (¼, ¼, ¼) and 0.01 eV of Gaussian smearing. The meta-GGA r²SCAN and the screened hybrid HSE06 each relaxed all the atoms, at a fixed lattice. Each cell is a periodic stack of 200 to 350 atoms or so, and a charge's images are corrected for in a model of layered dielectrics. Each charge has the lowest form that a search found near that site with the charge kept at the defect. Where a level lies outside the stack's gap, one of its charges is only metastable, and may lie several eV over a form that gives its carrier to the bands. A layer's band edges are calculated apart, in the same functional on a k-mesh, and lined up by the potential at its inner atoms. They are the bulk material's, and lack a thin layer's confinement, though a monolayer's are those of the lone sheet. A crystal's have r²SCAN's shift from spin–orbit coupling, which nothing else has, and a glass's lie in the tails of its bands. Against 10 measured levels of dangling bonds at Si and SiC under SiO₂, HSE06 was 0.58 eV off on average (28% of the gap). That failed our check, as it did no better between like cases than predicting no change. On Si its +1/0 levels were on average 0.31 eV too low (28%), and its 0/−1 levels 0.13 eV too high (12%). On SiC those of a C adatom over a second-layer C, which may not be the measured centre, were 2.01 eV too high (62%). Against 46 measured levels of main-group defects in bulk crystals, placed in the middle of such stacks' channels, HSE06 gave a value for 43, and was 0.13 eV off on average (7% of the gap). That missed our marks, but beat predicting no change between like cases. Against 24 measured levels of transition metals placed likewise, HSE06 was 0.18 eV off on average (13% of the gap). That passed our check. Against 7 measured valence offsets of heterojunctions, HSE06 was 0.12 eV off on average (23% of their size). That missed our marks, but beat predicting no change between like cases. HSE06's isotropic hyperfine couplings were a median of 22% from 9 measured ones. That missed our marks, but beat predicting no change between like cases."], "members": [{"member": "8.1 Å into the In₀.₅Ga₀.₅As from interface 1, the (001) interface of In₀.₅Ga₀.₅As under InP (at In57, which was bonded to four As)", "note": "In HSE06 these two charges are never the lowest together. In HSE06's charge +3, +2, +1 and 0 a neighbouring As has moved into the vacant site and left its own, which makes another defect. So a level between such a charge and another joins two different defects. A cell of twice the area moves HSE06's energy of charge +1 by +0.16 eV, so the values aren't converged to better than that.", "HSE06": -0.2, "HISS": 0.05, "TASK": -0.35, "r²SCAN": -0.39}, {"member": "5.1 Å into the In₀.₅Ga₀.₅As from interface 1, the (001) interface of In₀.₅Ga₀.₅As under InP (at In73, which was bonded to four As)", "note": "In HSE06 these two charges are never the lowest together. In HSE06's charge +3, +2, +1 and 0 a neighbouring As has moved into the vacant site and left its own, which makes another defect. So a level between such a charge and another joins two different defects. A cell of twice the area moves HSE06's energy of charge +1 by +0.16 eV, so the values aren't converged to better than that.", "HSE06": -0.24, "HISS": 0.01, "TASK": -0.4, "r²SCAN": -0.44}, {"member": "2.2 Å into the In₀.₅Ga₀.₅As from interface 1, the (001) interface of In₀.₅Ga₀.₅As under InP (at In89, which was bonded to four As)", "note": "In HSE06 these two charges are never the lowest together. In r²SCAN charge −3 lies 0.16 eV lower, by its relaxation alone, once the defect has moved to a site nearby, which isn't counted here. In HSE06's charge +3, +2, +1 and 0 a neighbouring As has moved into the vacant site and left its own, which makes another defect. So a level between such a charge and another joins two different defects. A cell of twice the area moves HSE06's energy of charge 0 by +0.16 eV, so the values aren't converged to better than that.", "HSE06": -0.4, "HISS": -0.22, "TASK": -0.57, "r²SCAN": -0.58}, {"member": "0.8 Å into the InP from interface 1, the (001) interface of In₀.₅Ga₀.₅As under InP (at In112, which was bonded to two As and two P)", "note": "In HSE06 these two charges are never the lowest together. In HSE06's charge +3, +2 and 0 a neighbouring As has moved into the vacant site and left its own, which makes another defect. So a level between such a charge and another joins two different defects. In HSE06's charge +1 a neighbouring P has moved into the vacant site and left its own, which makes another defect. So a level between such a charge and another joins two different defects. A cell of twice the area moves HSE06's energy of charge +1 by +0.15 eV, so the values aren't converged to better than that.", "HSE06": -0.35, "HISS": -0.15, "TASK": -0.43}, {"member": "6.7 Å into the InP from interface 1, the (001) interface of In₀.₅Ga₀.₅As under InP (at In144, which was bonded to four P)", "note": "In HSE06 these two charges are never the lowest together. In HSE06's charge +3, +2, +1, 0 and −1 a neighbouring P has moved into the vacant site and left its own, which makes another defect. So a level between such a charge and another joins two different defects. In charge 0 the atoms ended in different forms in HSE06 and r²SCAN, so part of their difference is one of structure. A cell of twice the area moves HSE06's energy of charge −1 by +0.18 eV, so the values aren't converged to better than that.", "HSE06": -0.49, "HISS": -0.29, "TASK": -0.64}], "agreement": {"margin": 0.05, "HISS against HSE06": {"on_each_member's_sign": {"agree": 3, "disagree": 0, "too_close_to_tell": 2}, "on_each_pair's_order": {"agree": 8, "disagree": 0, "too_close_to_tell": 2}, "mean_difference": 0.216, "mean_absolute_difference_as_percent_of_the_mean_size": 64.3, "mean_absolute_difference_in_changes_between_members_as_percent_of_their_mean_size": 25.7}, "TASK against HSE06": {"on_each_member's_sign": {"agree": 5, "disagree": 0}, "on_each_pair's_order": {"agree": 7, "disagree": 0, "too_close_to_tell": 3}, "mean_difference": -0.142, "mean_absolute_difference_as_percent_of_the_mean_size": 42.3, "mean_absolute_difference_in_changes_between_members_as_percent_of_their_mean_size": 25.7}, "r²SCAN against HSE06": {"on_each_member's_sign": {"agree": 3, "disagree": 0}, "on_each_pair's_order": {"agree": 2, "disagree": 0, "too_close_to_tell": 1}, "mean_difference": -0.19, "mean_absolute_difference_as_percent_of_the_mean_size": 67.9, "mean_absolute_difference_in_changes_between_members_as_percent_of_their_mean_size": 10.0}}}, {"quantity": "the level +1/0, in eV over the valence edge of In₀.₅Ga₀.₅As", "methods_and_checks": ["Plane-wave PAW DFT, with waves that fade out about a cutoff of 510 eV and end at 561, the one k-point (¼, ¼, ¼) and 0.01 eV of Gaussian smearing. The meta-GGA r²SCAN and the screened hybrid HSE06 each relaxed all the atoms, at a fixed lattice. Each cell is a periodic stack of 200 to 350 atoms or so, and a charge's images are corrected for in a model of layered dielectrics. Each charge has the lowest form that a search found near that site with the charge kept at the defect. Where a level lies outside the stack's gap, one of its charges is only metastable, and may lie several eV over a form that gives its carrier to the bands. A layer's band edges are calculated apart, in the same functional on a k-mesh, and lined up by the potential at its inner atoms. They are the bulk material's, and lack a thin layer's confinement, though a monolayer's are those of the lone sheet. A crystal's have r²SCAN's shift from spin–orbit coupling, which nothing else has, and a glass's lie in the tails of its bands. Against 10 measured levels of dangling bonds at Si and SiC under SiO₂, HSE06 was 0.58 eV off on average (28% of the gap). That failed our check, as it did no better between like cases than predicting no change. On Si its +1/0 levels were on average 0.31 eV too low (28%), and its 0/−1 levels 0.13 eV too high (12%). On SiC those of a C adatom over a second-layer C, which may not be the measured centre, were 2.01 eV too high (62%). Against 46 measured levels of main-group defects in bulk crystals, placed in the middle of such stacks' channels, HSE06 gave a value for 43, and was 0.13 eV off on average (7% of the gap). That missed our marks, but beat predicting no change between like cases. Against 24 measured levels of transition metals placed likewise, HSE06 was 0.18 eV off on average (13% of the gap). That passed our check. Against 7 measured valence offsets of heterojunctions, HSE06 was 0.12 eV off on average (23% of their size). That missed our marks, but beat predicting no change between like cases. HSE06's isotropic hyperfine couplings were a median of 22% from 9 measured ones. That missed our marks, but beat predicting no change between like cases."], "members": [{"member": "8.1 Å into the In₀.₅Ga₀.₅As from interface 1, the (001) interface of In₀.₅Ga₀.₅As under InP (at In57, which was bonded to four As)", "note": "In HSE06 these two charges are never the lowest together. In HSE06's charge +3, +2, +1 and 0 a neighbouring As has moved into the vacant site and left its own, which makes another defect. So a level between such a charge and another joins two different defects. A cell of twice the area moves HSE06's energy of charge +1 by +0.16 eV, so the values aren't converged to better than that.", "HSE06": 0.79, "HISS": 1.03, "TASK": 0.72, "r²SCAN": 0.51}, {"member": "5.1 Å into the In₀.₅Ga₀.₅As from interface 1, the (001) interface of In₀.₅Ga₀.₅As under InP (at In73, which was bonded to four As)", "note": "In HSE06 these two charges are never the lowest together. In HSE06's charge +3, +2, +1 and 0 a neighbouring As has moved into the vacant site and left its own, which makes another defect. So a level between such a charge and another joins two different defects. A cell of twice the area moves HSE06's energy of charge +1 by +0.16 eV, so the values aren't converged to better than that.", "HSE06": 0.81, "HISS": 1.06, "TASK": 0.74, "r²SCAN": 0.53}, {"member": "2.2 Å into the In₀.₅Ga₀.₅As from interface 1, the (001) interface of In₀.₅Ga₀.₅As under InP (at In89, which was bonded to four As)", "note": "In HSE06 these two charges are never the lowest together. In r²SCAN charge −3 lies 0.16 eV lower, by its relaxation alone, once the defect has moved to a site nearby, which isn't counted here. In HSE06's charge +3, +2, +1 and 0 a neighbouring As has moved into the vacant site and left its own, which makes another defect. So a level between such a charge and another joins two different defects. A cell of twice the area moves HSE06's energy of charge 0 by +0.16 eV, so the values aren't converged to better than that.", "HSE06": 0.73, "HISS": 0.94, "TASK": 0.64, "r²SCAN": 0.47}, {"member": "0.8 Å into the InP from interface 1, the (001) interface of In₀.₅Ga₀.₅As under InP (at In112, which was bonded to two As and two P)", "note": "In HSE06 these two charges are never the lowest together. In HSE06's charge +3, +2 and 0 a neighbouring As has moved into the vacant site and left its own, which makes another defect. So a level between such a charge and another joins two different defects. In HSE06's charge +1 a neighbouring P has moved into the vacant site and left its own, which makes another defect. So a level between such a charge and another joins two different defects. A cell of twice the area moves HSE06's energy of charge +1 by +0.15 eV, so the values aren't converged to better than that.", "HSE06": 0.81, "HISS": 0.98, "TASK": 0.62, "r²SCAN": 0.54}, {"member": "3.7 Å into the InP from interface 1, the (001) interface of In₀.₅Ga₀.₅As under InP (at In127, which was bonded to four P)", "note": "In HSE06 these two charges are never the lowest together. In HSE06's charge +1, 0 and −1 a neighbouring P has moved into the vacant site and left its own, which makes another defect. So a level between such a charge and another joins two different defects. A cell of twice the area moves HSE06's energy of charge −1 by +0.18 eV, so the values aren't converged to better than that.", "HSE06": 0.71, "HISS": 0.91, "TASK": 0.56, "r²SCAN": 0.45}, {"member": "6.7 Å into the InP from interface 1, the (001) interface of In₀.₅Ga₀.₅As under InP (at In144, which was bonded to four P)", "note": "In HSE06 these two charges are never the lowest together. In HSE06's charge +3, +2, +1, 0 and −1 a neighbouring P has moved into the vacant site and left its own, which makes another defect. So a level between such a charge and another joins two different defects. In charge 0 the atoms ended in different forms in HSE06 and r²SCAN, so part of their difference is one of structure. A cell of twice the area moves HSE06's energy of charge −1 by +0.18 eV, so the values aren't converged to better than that.", "HSE06": 0.84, "HISS": 1.05, "TASK": 0.69, "r²SCAN": 0.57}], "agreement": {"margin": 0.05, "HISS against HSE06": {"on_each_member's_sign": {"agree": 6, "disagree": 0}, "on_each_pair's_order": {"agree": 7, "disagree": 0, "too_close_to_tell": 8}, "mean_difference": 0.213, "mean_absolute_difference_as_percent_of_the_mean_size": 27.3, "mean_absolute_difference_in_changes_between_members_as_percent_of_their_mean_size": 57.1}, "TASK against HSE06": {"on_each_member's_sign": {"agree": 6, "disagree": 0}, "on_each_pair's_order": {"agree": 6, "disagree": 0, "too_close_to_tell": 9}, "mean_difference": -0.12, "mean_absolute_difference_as_percent_of_the_mean_size": 15.4, "mean_absolute_difference_in_changes_between_members_as_percent_of_their_mean_size": 98.9}, "r²SCAN against HSE06": {"on_each_member's_sign": {"agree": 6, "disagree": 0}, "on_each_pair's_order": {"agree": 7, "disagree": 0, "too_close_to_tell": 8}, "mean_difference": -0.27, "mean_absolute_difference_as_percent_of_the_mean_size": 34.5, "mean_absolute_difference_in_changes_between_members_as_percent_of_their_mean_size": 17.6}}}, {"quantity": "the level +1/−2, in eV over the valence edge of In₀.₅Ga₀.₅As", "methods_and_checks": ["Plane-wave PAW DFT, with waves that fade out about a cutoff of 510 eV and end at 561, the one k-point (¼, ¼, ¼) and 0.01 eV of Gaussian smearing. The meta-GGA r²SCAN and the screened hybrid HSE06 each relaxed all the atoms, at a fixed lattice. Each cell is a periodic stack of 200 to 350 atoms or so, and a charge's images are corrected for in a model of layered dielectrics. Each charge has the lowest form that a search found near that site with the charge kept at the defect. Where a level lies outside the stack's gap, one of its charges is only metastable, and may lie several eV over a form that gives its carrier to the bands. A layer's band edges are calculated apart, in the same functional on a k-mesh, and lined up by the potential at its inner atoms. They are the bulk material's, and lack a thin layer's confinement, though a monolayer's are those of the lone sheet. A crystal's have r²SCAN's shift from spin–orbit coupling, which nothing else has, and a glass's lie in the tails of its bands. Against 10 measured levels of dangling bonds at Si and SiC under SiO₂, HSE06 was 0.58 eV off on average (28% of the gap). That failed our check, as it did no better between like cases than predicting no change. On Si its +1/0 levels were on average 0.31 eV too low (28%), and its 0/−1 levels 0.13 eV too high (12%). On SiC those of a C adatom over a second-layer C, which may not be the measured centre, were 2.01 eV too high (62%). Against 46 measured levels of main-group defects in bulk crystals, placed in the middle of such stacks' channels, HSE06 gave a value for 43, and was 0.13 eV off on average (7% of the gap). That missed our marks, but beat predicting no change between like cases. Against 24 measured levels of transition metals placed likewise, HSE06 was 0.18 eV off on average (13% of the gap). That passed our check. Against 7 measured valence offsets of heterojunctions, HSE06 was 0.12 eV off on average (23% of their size). That missed our marks, but beat predicting no change between like cases. HSE06's isotropic hyperfine couplings were a median of 22% from 9 measured ones. That missed our marks, but beat predicting no change between like cases."], "members": [{"member": "8.1 Å into the In₀.₅Ga₀.₅As from interface 1, the (001) interface of In₀.₅Ga₀.₅As under InP (at In57, which was bonded to four As)", "note": "In HSE06's charge +3, +2, +1 and 0 a neighbouring As has moved into the vacant site and left its own, which makes another defect. So a level between such a charge and another joins two different defects. A cell of twice the area moves HSE06's energy of charge +1 by +0.16 eV, so the values aren't converged to better than that.", "HSE06": 0.47, "HISS": 0.6, "TASK": 0.29, "r²SCAN": 0.21}, {"member": "5.1 Å into the In₀.₅Ga₀.₅As from interface 1, the (001) interface of In₀.₅Ga₀.₅As under InP (at In73, which was bonded to four As)", "note": "In HSE06's charge +3, +2, +1 and 0 a neighbouring As has moved into the vacant site and left its own, which makes another defect. So a level between such a charge and another joins two different defects. A cell of twice the area moves HSE06's energy of charge +1 by +0.16 eV, so the values aren't converged to better than that.", "HSE06": 0.49, "HISS": 0.61, "TASK": 0.3, "r²SCAN": 0.23}, {"member": "0.8 Å into the InP from interface 1, the (001) interface of In₀.₅Ga₀.₅As under InP (at In112, which was bonded to two As and two P)", "note": "In HSE06's charge +3, +2 and 0 a neighbouring As has moved into the vacant site and left its own, which makes another defect. So a level between such a charge and another joins two different defects. In HSE06's charge +1 a neighbouring P has moved into the vacant site and left its own, which makes another defect. So a level between such a charge and another joins two different defects. A cell of twice the area moves HSE06's energy of charge +1 by +0.15 eV, so the values aren't converged to better than that.", "HSE06": 0.53, "HISS": 0.66, "TASK": 0.32, "r²SCAN": 0.26}], "agreement": {"margin": 0.05, "HISS against HSE06": {"on_each_member's_sign": {"agree": 3, "disagree": 0}, "on_each_pair's_order": {"agree": 1, "disagree": 0, "too_close_to_tell": 2}, "mean_difference": 0.127, "mean_absolute_difference_as_percent_of_the_mean_size": 25.5, "mean_absolute_difference_in_changes_between_members_as_percent_of_their_mean_size": null}, "TASK against HSE06": {"on_each_member's_sign": {"agree": 3, "disagree": 0}, "on_each_pair's_order": {"agree": 0, "disagree": 0, "too_close_to_tell": 3}, "mean_difference": -0.193, "mean_absolute_difference_as_percent_of_the_mean_size": 38.9, "mean_absolute_difference_in_changes_between_members_as_percent_of_their_mean_size": null}, "r²SCAN against HSE06": {"on_each_member's_sign": {"agree": 3, "disagree": 0}, "on_each_pair's_order": {"agree": 0, "disagree": 0, "too_close_to_tell": 3}, "mean_difference": -0.263, "mean_absolute_difference_as_percent_of_the_mean_size": 53.0, "mean_absolute_difference_in_changes_between_members_as_percent_of_their_mean_size": null}}}, {"quantity": "the level 0/−1, in eV over the valence edge of In₀.₅Ga₀.₅As", "methods_and_checks": ["Plane-wave PAW DFT, with waves that fade out about a cutoff of 510 eV and end at 561, the one k-point (¼, ¼, ¼) and 0.01 eV of Gaussian smearing. The meta-GGA r²SCAN and the screened hybrid HSE06 each relaxed all the atoms, at a fixed lattice. Each cell is a periodic stack of 200 to 350 atoms or so, and a charge's images are corrected for in a model of layered dielectrics. Each charge has the lowest form that a search found near that site with the charge kept at the defect. Where a level lies outside the stack's gap, one of its charges is only metastable, and may lie several eV over a form that gives its carrier to the bands. A layer's band edges are calculated apart, in the same functional on a k-mesh, and lined up by the potential at its inner atoms. They are the bulk material's, and lack a thin layer's confinement, though a monolayer's are those of the lone sheet. A crystal's have r²SCAN's shift from spin–orbit coupling, which nothing else has, and a glass's lie in the tails of its bands. Against 10 measured levels of dangling bonds at Si and SiC under SiO₂, HSE06 was 0.58 eV off on average (28% of the gap). That failed our check, as it did no better between like cases than predicting no change. On Si its +1/0 levels were on average 0.31 eV too low (28%), and its 0/−1 levels 0.13 eV too high (12%). On SiC those of a C adatom over a second-layer C, which may not be the measured centre, were 2.01 eV too high (62%). Against 46 measured levels of main-group defects in bulk crystals, placed in the middle of such stacks' channels, HSE06 gave a value for 43, and was 0.13 eV off on average (7% of the gap). That missed our marks, but beat predicting no change between like cases. Against 24 measured levels of transition metals placed likewise, HSE06 was 0.18 eV off on average (13% of the gap). That passed our check. Against 7 measured valence offsets of heterojunctions, HSE06 was 0.12 eV off on average (23% of their size). That missed our marks, but beat predicting no change between like cases. HSE06's isotropic hyperfine couplings were a median of 22% from 9 measured ones. That missed our marks, but beat predicting no change between like cases."], "members": [{"member": "8.1 Å into the In₀.₅Ga₀.₅As from interface 1, the (001) interface of In₀.₅Ga₀.₅As under InP (at In57, which was bonded to four As)", "note": "In HSE06 these two charges are never the lowest together. In HSE06's charge +3, +2, +1 and 0 a neighbouring As has moved into the vacant site and left its own, which makes another defect. So a level between such a charge and another joins two different defects. A cell of twice the area moves HSE06's energy of charge +1 by +0.16 eV, so the values aren't converged to better than that.", "HSE06": 0.29, "HISS": 0.24, "TASK": -0.16, "r²SCAN": -0.05}, {"member": "5.1 Å into the In₀.₅Ga₀.₅As from interface 1, the (001) interface of In₀.₅Ga₀.₅As under InP (at In73, which was bonded to four As)", "note": "In HSE06 these two charges are never the lowest together. In HSE06's charge +3, +2, +1 and 0 a neighbouring As has moved into the vacant site and left its own, which makes another defect. So a level between such a charge and another joins two different defects. A cell of twice the area moves HSE06's energy of charge +1 by +0.16 eV, so the values aren't converged to better than that.", "HSE06": 0.31, "HISS": 0.24, "TASK": -0.14, "r²SCAN": -0.03}, {"member": "2.2 Å into the In₀.₅Ga₀.₅As from interface 1, the (001) interface of In₀.₅Ga₀.₅As under InP (at In89, which was bonded to four As)", "note": "In HSE06 these two charges are never the lowest together. In r²SCAN charge −3 lies 0.16 eV lower, by its relaxation alone, once the defect has moved to a site nearby, which isn't counted here. In HSE06's charge +3, +2, +1 and 0 a neighbouring As has moved into the vacant site and left its own, which makes another defect. So a level between such a charge and another joins two different defects. A cell of twice the area moves HSE06's energy of charge 0 by +0.16 eV, so the values aren't converged to better than that.", "HSE06": 0.59, "HISS": 0.6, "TASK": 0.19, "r²SCAN": 0.22}, {"member": "0.8 Å into the InP from interface 1, the (001) interface of In₀.₅Ga₀.₅As under InP (at In112, which was bonded to two As and two P)", "note": "In HSE06 these two charges are never the lowest together. In HSE06's charge +3, +2 and 0 a neighbouring As has moved into the vacant site and left its own, which makes another defect. So a level between such a charge and another joins two different defects. In HSE06's charge +1 a neighbouring P has moved into the vacant site and left its own, which makes another defect. So a level between such a charge and another joins two different defects. A cell of twice the area moves HSE06's energy of charge +1 by +0.15 eV, so the values aren't converged to better than that.", "HSE06": 0.58, "HISS": 0.51, "TASK": 0.23, "r²SCAN": 0.22}, {"member": "3.7 Å into the InP from interface 1, the (001) interface of In₀.₅Ga₀.₅As under InP (at In127, which was bonded to four P)", "note": "In HSE06 these two charges are never the lowest together. In HSE06's charge +1, 0 and −1 a neighbouring P has moved into the vacant site and left its own, which makes another defect. So a level between such a charge and another joins two different defects. A cell of twice the area moves HSE06's energy of charge −1 by +0.18 eV, so the values aren't converged to better than that.", "HSE06": 0.72, "HISS": 0.93, "TASK": 0.7, "r²SCAN": 0.49}, {"member": "6.7 Å into the InP from interface 1, the (001) interface of In₀.₅Ga₀.₅As under InP (at In144, which was bonded to four P)", "note": "In HSE06 these two charges are never the lowest together. In HSE06's charge +3, +2, +1, 0 and −1 a neighbouring P has moved into the vacant site and left its own, which makes another defect. So a level between such a charge and another joins two different defects. In charge 0 the atoms ended in different forms in HSE06 and r²SCAN, so part of their difference is one of structure. A cell of twice the area moves HSE06's energy of charge −1 by +0.18 eV, so the values aren't converged to better than that.", "HSE06": 0.78, "HISS": 1.0, "TASK": 0.76, "r²SCAN": 0.55}], "agreement": {"margin": 0.05, "HISS against HSE06": {"on_each_member's_sign": {"agree": 6, "disagree": 0}, "on_each_pair's_order": {"agree": 13, "disagree": 0, "too_close_to_tell": 2}, "mean_difference": 0.0417, "mean_absolute_difference_as_percent_of_the_mean_size": 19.3, "mean_absolute_difference_in_changes_between_members_as_percent_of_their_mean_size": 63.7}, "TASK against HSE06": {"on_each_member's_sign": {"agree": 4, "disagree": 2}, "on_each_pair's_order": {"agree": 13, "disagree": 0, "too_close_to_tell": 2}, "mean_difference": -0.282, "mean_absolute_difference_as_percent_of_the_mean_size": 51.7, "mean_absolute_difference_in_changes_between_members_as_percent_of_their_mean_size": 94.6}, "r²SCAN against HSE06": {"on_each_member's_sign": {"agree": 4, "disagree": 0, "too_close_to_tell": 2}, "on_each_pair's_order": {"agree": 13, "disagree": 0, "too_close_to_tell": 2}, "mean_difference": -0.312, "mean_absolute_difference_as_percent_of_the_mean_size": 57.2, "mean_absolute_difference_in_changes_between_members_as_percent_of_their_mean_size": 29.5}}}, {"quantity": "the level −1/−2, in eV over the valence edge of In₀.₅Ga₀.₅As", "methods_and_checks": ["Plane-wave PAW DFT, with waves that fade out about a cutoff of 510 eV and end at 561, the one k-point (¼, ¼, ¼) and 0.01 eV of Gaussian smearing. The meta-GGA r²SCAN and the screened hybrid HSE06 each relaxed all the atoms, at a fixed lattice. Each cell is a periodic stack of 200 to 350 atoms or so, and a charge's images are corrected for in a model of layered dielectrics. Each charge has the lowest form that a search found near that site with the charge kept at the defect. Where a level lies outside the stack's gap, one of its charges is only metastable, and may lie several eV over a form that gives its carrier to the bands. A layer's band edges are calculated apart, in the same functional on a k-mesh, and lined up by the potential at its inner atoms. They are the bulk material's, and lack a thin layer's confinement, though a monolayer's are those of the lone sheet. A crystal's have r²SCAN's shift from spin–orbit coupling, which nothing else has, and a glass's lie in the tails of its bands. Against 10 measured levels of dangling bonds at Si and SiC under SiO₂, HSE06 was 0.58 eV off on average (28% of the gap). That failed our check, as it did no better between like cases than predicting no change. On Si its +1/0 levels were on average 0.31 eV too low (28%), and its 0/−1 levels 0.13 eV too high (12%). On SiC those of a C adatom over a second-layer C, which may not be the measured centre, were 2.01 eV too high (62%). Against 46 measured levels of main-group defects in bulk crystals, placed in the middle of such stacks' channels, HSE06 gave a value for 43, and was 0.13 eV off on average (7% of the gap). That missed our marks, but beat predicting no change between like cases. Against 24 measured levels of transition metals placed likewise, HSE06 was 0.18 eV off on average (13% of the gap). That passed our check. Against 7 measured valence offsets of heterojunctions, HSE06 was 0.12 eV off on average (23% of their size). That missed our marks, but beat predicting no change between like cases. HSE06's isotropic hyperfine couplings were a median of 22% from 9 measured ones. That missed our marks, but beat predicting no change between like cases."], "members": [{"member": "8.1 Å into the In₀.₅Ga₀.₅As from interface 1, the (001) interface of In₀.₅Ga₀.₅As under InP (at In57, which was bonded to four As)", "note": "In HSE06 these two charges are never the lowest together. In HSE06's charge +3, +2, +1 and 0 a neighbouring As has moved into the vacant site and left its own, which makes another defect. So a level between such a charge and another joins two different defects. A cell of twice the area moves HSE06's energy of charge +1 by +0.16 eV, so the values aren't converged to better than that.", "HSE06": 0.35, "HISS": 0.54, "TASK": 0.32, "r²SCAN": 0.19}, {"member": "5.1 Å into the In₀.₅Ga₀.₅As from interface 1, the (001) interface of In₀.₅Ga₀.₅As under InP (at In73, which was bonded to four As)", "note": "In HSE06 these two charges are never the lowest together. In HSE06's charge +3, +2, +1 and 0 a neighbouring As has moved into the vacant site and left its own, which makes another defect. So a level between such a charge and another joins two different defects. A cell of twice the area moves HSE06's energy of charge +1 by +0.16 eV, so the values aren't converged to better than that.", "HSE06": 0.34, "HISS": 0.53, "TASK": 0.3, "r²SCAN": 0.18}, {"member": "2.2 Å into the In₀.₅Ga₀.₅As from interface 1, the (001) interface of In₀.₅Ga₀.₅As under InP (at In89, which was bonded to four As)", "note": "In HSE06 these two charges are never the lowest together. In r²SCAN charge −3 lies 0.16 eV lower, by its relaxation alone, once the defect has moved to a site nearby, which isn't counted here. In HSE06's charge +3, +2, +1 and 0 a neighbouring As has moved into the vacant site and left its own, which makes another defect. So a level between such a charge and another joins two different defects. A cell of twice the area moves HSE06's energy of charge 0 by +0.16 eV, so the values aren't converged to better than that.", "HSE06": 0.35, "HISS": 0.63, "TASK": 0.3, "r²SCAN": 0.14}, {"member": "0.8 Å into the InP from interface 1, the (001) interface of In₀.₅Ga₀.₅As under InP (at In112, which was bonded to two As and two P)", "note": "In HSE06 these two charges are never the lowest together. In HSE06's charge +3, +2 and 0 a neighbouring As has moved into the vacant site and left its own, which makes another defect. So a level between such a charge and another joins two different defects. In HSE06's charge +1 a neighbouring P has moved into the vacant site and left its own, which makes another defect. So a level between such a charge and another joins two different defects. A cell of twice the area moves HSE06's energy of charge +1 by +0.15 eV, so the values aren't converged to better than that.", "HSE06": 0.2, "HISS": 0.47, "TASK": 0.12, "r²SCAN": 0.02}, {"member": "3.7 Å into the InP from interface 1, the (001) interface of In₀.₅Ga₀.₅As under InP (at In127, which was bonded to four P)", "note": "In HSE06 these two charges are never the lowest together. In HSE06's charge +1, 0 and −1 a neighbouring P has moved into the vacant site and left its own, which makes another defect. So a level between such a charge and another joins two different defects. A cell of twice the area moves HSE06's energy of charge −1 by +0.18 eV, so the values aren't converged to better than that.", "HSE06": 0.47, "HISS": 0.31, "TASK": 0.04, "r²SCAN": 0.16}, {"member": "6.7 Å into the InP from interface 1, the (001) interface of In₀.₅Ga₀.₅As under InP (at In144, which was bonded to four P)", "note": "In HSE06 these two charges are never the lowest together. In HSE06's charge +3, +2, +1, 0 and −1 a neighbouring P has moved into the vacant site and left its own, which makes another defect. So a level between such a charge and another joins two different defects. In charge 0 the atoms ended in different forms in HSE06 and r²SCAN, so part of their difference is one of structure. A cell of twice the area moves HSE06's energy of charge −1 by +0.18 eV, so the values aren't converged to better than that.", "HSE06": 0.35, "HISS": 0.19, "TASK": -0.07, "r²SCAN": 0.06}], "agreement": {"margin": 0.05, "HISS against HSE06": {"on_each_member's_sign": {"agree": 6, "disagree": 0}, "on_each_pair's_order": {"agree": 4, "disagree": 5, "too_close_to_tell": 6}, "mean_difference": 0.102, "mean_absolute_difference_as_percent_of_the_mean_size": 60.7, "mean_absolute_difference_in_changes_between_members_as_percent_of_their_mean_size": 252.9}, "TASK against HSE06": {"on_each_member's_sign": {"agree": 4, "disagree": 1, "too_close_to_tell": 1}, "on_each_pair's_order": {"agree": 4, "disagree": 5, "too_close_to_tell": 6}, "mean_difference": -0.175, "mean_absolute_difference_as_percent_of_the_mean_size": 51.0, "mean_absolute_difference_in_changes_between_members_as_percent_of_their_mean_size": 229.7}, "r²SCAN against HSE06": {"on_each_member's_sign": {"agree": 5, "disagree": 0, "too_close_to_tell": 1}, "on_each_pair's_order": {"agree": 5, "disagree": 0, "too_close_to_tell": 10}, "mean_difference": -0.218, "mean_absolute_difference_as_percent_of_the_mean_size": 63.6, "mean_absolute_difference_in_changes_between_members_as_percent_of_their_mean_size": 84.8}}}, {"quantity": "the level −2/−3, in eV over the valence edge of In₀.₅Ga₀.₅As", "methods_and_checks": ["Plane-wave PAW DFT, with waves that fade out about a cutoff of 510 eV and end at 561, the one k-point (¼, ¼, ¼) and 0.01 eV of Gaussian smearing. The meta-GGA r²SCAN and the screened hybrid HSE06 each relaxed all the atoms, at a fixed lattice. Each cell is a periodic stack of 200 to 350 atoms or so, and a charge's images are corrected for in a model of layered dielectrics. Each charge has the lowest form that a search found near that site with the charge kept at the defect. Where a level lies outside the stack's gap, one of its charges is only metastable, and may lie several eV over a form that gives its carrier to the bands. A layer's band edges are calculated apart, in the same functional on a k-mesh, and lined up by the potential at its inner atoms. They are the bulk material's, and lack a thin layer's confinement, though a monolayer's are those of the lone sheet. A crystal's have r²SCAN's shift from spin–orbit coupling, which nothing else has, and a glass's lie in the tails of its bands. Against 10 measured levels of dangling bonds at Si and SiC under SiO₂, HSE06 was 0.58 eV off on average (28% of the gap). That failed our check, as it did no better between like cases than predicting no change. On Si its +1/0 levels were on average 0.31 eV too low (28%), and its 0/−1 levels 0.13 eV too high (12%). On SiC those of a C adatom over a second-layer C, which may not be the measured centre, were 2.01 eV too high (62%). Against 46 measured levels of main-group defects in bulk crystals, placed in the middle of such stacks' channels, HSE06 gave a value for 43, and was 0.13 eV off on average (7% of the gap). That missed our marks, but beat predicting no change between like cases. Against 24 measured levels of transition metals placed likewise, HSE06 was 0.18 eV off on average (13% of the gap). That passed our check. Against 7 measured valence offsets of heterojunctions, HSE06 was 0.12 eV off on average (23% of their size). That missed our marks, but beat predicting no change between like cases. HSE06's isotropic hyperfine couplings were a median of 22% from 9 measured ones. That missed our marks, but beat predicting no change between like cases."], "members": [{"member": "8.1 Å into the In₀.₅Ga₀.₅As from interface 1, the (001) interface of In₀.₅Ga₀.₅As under InP (at In57, which was bonded to four As)", "note": "In HSE06's charge +3, +2, +1 and 0 a neighbouring As has moved into the vacant site and left its own, which makes another defect. So a level between such a charge and another joins two different defects. A cell of twice the area moves HSE06's energy of charge +1 by +0.16 eV, so the values aren't converged to better than that.", "HSE06": 0.58, "HISS": 0.81, "TASK": 0.57, "r²SCAN": 0.41}, {"member": "5.1 Å into the In₀.₅Ga₀.₅As from interface 1, the (001) interface of In₀.₅Ga₀.₅As under InP (at In73, which was bonded to four As)", "note": "In HSE06's charge +3, +2, +1 and 0 a neighbouring As has moved into the vacant site and left its own, which makes another defect. So a level between such a charge and another joins two different defects. A cell of twice the area moves HSE06's energy of charge +1 by +0.16 eV, so the values aren't converged to better than that.", "HSE06": 0.58, "HISS": 0.8, "TASK": 0.56, "r²SCAN": 0.41}, {"member": "2.2 Å into the In₀.₅Ga₀.₅As from interface 1, the (001) interface of In₀.₅Ga₀.₅As under InP (at In89, which was bonded to four As)", "note": "In HSE06 these two charges are never the lowest together. In r²SCAN charge −3 lies 0.16 eV lower, by its relaxation alone, once the defect has moved to a site nearby, which isn't counted here. In HSE06's charge +3, +2, +1 and 0 a neighbouring As has moved into the vacant site and left its own, which makes another defect. So a level between such a charge and another joins two different defects. A cell of twice the area moves HSE06's energy of charge 0 by +0.16 eV, so the values aren't converged to better than that.", "HSE06": 0.55, "HISS": 0.69, "TASK": 0.53, "r²SCAN": 0.42}, {"member": "0.8 Å into the InP from interface 1, the (001) interface of In₀.₅Ga₀.₅As under InP (at In112, which was bonded to two As and two P)", "note": "In HSE06's charge +3, +2 and 0 a neighbouring As has moved into the vacant site and left its own, which makes another defect. So a level between such a charge and another joins two different defects. In HSE06's charge +1 a neighbouring P has moved into the vacant site and left its own, which makes another defect. So a level between such a charge and another joins two different defects. A cell of twice the area moves HSE06's energy of charge +1 by +0.15 eV, so the values aren't converged to better than that.", "HSE06": 0.61, "HISS": 0.78, "TASK": 0.56, "r²SCAN": 0.44}, {"member": "3.7 Å into the InP from interface 1, the (001) interface of In₀.₅Ga₀.₅As under InP (at In127, which was bonded to four P)", "note": "In HSE06 these two charges are never the lowest together. In HSE06's charge +1, 0 and −1 a neighbouring P has moved into the vacant site and left its own, which makes another defect. So a level between such a charge and another joins two different defects. A cell of twice the area moves HSE06's energy of charge −1 by +0.18 eV, so the values aren't converged to better than that.", "HSE06": 0.48, "HISS": 0.75, "TASK": 0.41, "r²SCAN": 0.29}, {"member": "6.7 Å into the InP from interface 1, the (001) interface of In₀.₅Ga₀.₅As under InP (at In144, which was bonded to four P)", "note": "In HSE06 these two charges are never the lowest together. In HSE06's charge +3, +2, +1, 0 and −1 a neighbouring P has moved into the vacant site and left its own, which makes another defect. So a level between such a charge and another joins two different defects. In charge 0 the atoms ended in different forms in HSE06 and r²SCAN, so part of their difference is one of structure. A cell of twice the area moves HSE06's energy of charge −1 by +0.18 eV, so the values aren't converged to better than that.", "HSE06": 0.48, "HISS": 0.75, "TASK": 0.4, "r²SCAN": 0.28}], "agreement": {"margin": 0.05, "HISS against HSE06": {"on_each_member's_sign": {"agree": 6, "disagree": 0}, "on_each_pair's_order": {"agree": 3, "disagree": 2, "too_close_to_tell": 10}, "mean_difference": 0.217, "mean_absolute_difference_as_percent_of_the_mean_size": 39.6, "mean_absolute_difference_in_changes_between_members_as_percent_of_their_mean_size": 98.0}, "TASK against HSE06": {"on_each_member's_sign": {"agree": 6, "disagree": 0}, "on_each_pair's_order": {"agree": 8, "disagree": 0, "too_close_to_tell": 7}, "mean_difference": -0.0417, "mean_absolute_difference_as_percent_of_the_mean_size": 7.6, "mean_absolute_difference_in_changes_between_members_as_percent_of_their_mean_size": 54.1}, "r²SCAN against HSE06": {"on_each_member's_sign": {"agree": 6, "disagree": 0}, "on_each_pair's_order": {"agree": 8, "disagree": 0, "too_close_to_tell": 7}, "mean_difference": -0.172, "mean_absolute_difference_as_percent_of_the_mean_size": 31.4, "mean_absolute_difference_in_changes_between_members_as_percent_of_their_mean_size": 41.8}}}, {"quantity": "the formation energy of charge +3, in eV, with atoms exchanged with their elements and the Fermi level at the valence edge of In₀.₅Ga₀.₅As", "methods_and_checks": ["Plane-wave PAW DFT, with waves that fade out about a cutoff of 510 eV and end at 561, the one k-point (¼, ¼, ¼) and 0.01 eV of Gaussian smearing. The meta-GGA r²SCAN and the screened hybrid HSE06 each relaxed all the atoms, at a fixed lattice. Each cell is a periodic stack of 200 to 350 atoms or so, and a charge's images are corrected for in a model of layered dielectrics. Each charge has the lowest form that a search found near that site with the charge kept at the defect. Where a level lies outside the stack's gap, one of its charges is only metastable, and may lie several eV over a form that gives its carrier to the bands. A layer's band edges are calculated apart, in the same functional on a k-mesh, and lined up by the potential at its inner atoms. They are the bulk material's, and lack a thin layer's confinement, though a monolayer's are those of the lone sheet. A crystal's have r²SCAN's shift from spin–orbit coupling, which nothing else has, and a glass's lie in the tails of its bands. Against 10 measured levels of dangling bonds at Si and SiC under SiO₂, HSE06 was 0.58 eV off on average (28% of the gap). That failed our check, as it did no better between like cases than predicting no change. On Si its +1/0 levels were on average 0.31 eV too low (28%), and its 0/−1 levels 0.13 eV too high (12%). On SiC those of a C adatom over a second-layer C, which may not be the measured centre, were 2.01 eV too high (62%). Against 46 measured levels of main-group defects in bulk crystals, placed in the middle of such stacks' channels, HSE06 gave a value for 43, and was 0.13 eV off on average (7% of the gap). That missed our marks, but beat predicting no change between like cases. Against 24 measured levels of transition metals placed likewise, HSE06 was 0.18 eV off on average (13% of the gap). That passed our check. Against 7 measured valence offsets of heterojunctions, HSE06 was 0.12 eV off on average (23% of their size). That missed our marks, but beat predicting no change between like cases. HSE06's isotropic hyperfine couplings were a median of 22% from 9 measured ones. That missed our marks, but beat predicting no change between like cases."], "members": [{"member": "8.1 Å into the In₀.₅Ga₀.₅As from interface 1, the (001) interface of In₀.₅Ga₀.₅As under InP (at In57, which was bonded to four As)", "note": "In HSE06's charge +3, +2, +1 and 0 a neighbouring As has moved into the vacant site and left its own, which makes another defect. So a level between such a charge and another joins two different defects. A cell of twice the area moves HSE06's energy of charge +1 by +0.16 eV, so the values aren't converged to better than that.", "HSE06": 2.77, "HISS": 2.84, "r²SCAN": 3.46}, {"member": "5.1 Å into the In₀.₅Ga₀.₅As from interface 1, the (001) interface of In₀.₅Ga₀.₅As under InP (at In73, which was bonded to four As)", "note": "In HSE06's charge +3, +2, +1 and 0 a neighbouring As has moved into the vacant site and left its own, which makes another defect. So a level between such a charge and another joins two different defects. A cell of twice the area moves HSE06's energy of charge +1 by +0.16 eV, so the values aren't converged to better than that.", "HSE06": 2.79, "HISS": 2.86, "r²SCAN": 3.48}, {"member": "2.2 Å into the In₀.₅Ga₀.₅As from interface 1, the (001) interface of In₀.₅Ga₀.₅As under InP (at In89, which was bonded to four As)", "note": "In r²SCAN charge −3 lies 0.16 eV lower, by its relaxation alone, once the defect has moved to a site nearby, which isn't counted here. In HSE06's charge +3, +2, +1 and 0 a neighbouring As has moved into the vacant site and left its own, which makes another defect. So a level between such a charge and another joins two different defects. A cell of twice the area moves HSE06's energy of charge 0 by +0.16 eV, so the values aren't converged to better than that.", "HSE06": 2.87, "HISS": 2.93, "r²SCAN": 3.57}, {"member": "0.8 Å into the InP from interface 1, the (001) interface of In₀.₅Ga₀.₅As under InP (at In112, which was bonded to two As and two P)", "note": "In HSE06's charge +3, +2 and 0 a neighbouring As has moved into the vacant site and left its own, which makes another defect. So a level between such a charge and another joins two different defects. In HSE06's charge +1 a neighbouring P has moved into the vacant site and left its own, which makes another defect. So a level between such a charge and another joins two different defects. A cell of twice the area moves HSE06's energy of charge +1 by +0.15 eV, so the values aren't converged to better than that.", "HSE06": 3.04, "HISS": 3.14, "r²SCAN": 3.74}, {"member": "6.7 Å into the InP from interface 1, the (001) interface of In₀.₅Ga₀.₅As under InP (at In144, which was bonded to four P)", "note": "In HSE06's charge +3, +2, +1, 0 and −1 a neighbouring P has moved into the vacant site and left its own, which makes another defect. So a level between such a charge and another joins two different defects. In charge 0 the atoms ended in different forms in HSE06 and r²SCAN, so part of their difference is one of structure. A cell of twice the area moves HSE06's energy of charge −1 by +0.18 eV, so the values aren't converged to better than that.", "HSE06": 3.32, "HISS": 3.45, "r²SCAN": 4.04}], "agreement": {"margin": 0.05, "all methods": {"on_each_member's_sign": {"agree": 5, "disagree": 0}, "on_each_pair's_order": {"agree": 9, "disagree": 0, "too_close_to_tell": 1}}, "HISS against HSE06": {"on_each_member's_sign": {"agree": 5, "disagree": 0}, "on_each_pair's_order": {"agree": 9, "disagree": 0, "too_close_to_tell": 1}, "mean_difference": 0.086, "mean_absolute_difference_as_percent_of_the_mean_size": 2.9, "mean_absolute_difference_in_changes_between_members_as_percent_of_their_mean_size": 12.6}, "r²SCAN against HSE06": {"on_each_member's_sign": {"agree": 5, "disagree": 0}, "on_each_pair's_order": {"agree": 9, "disagree": 0, "too_close_to_tell": 1}, "mean_difference": 0.7, "mean_absolute_difference_as_percent_of_the_mean_size": 23.7, "mean_absolute_difference_in_changes_between_members_as_percent_of_their_mean_size": 5.2}}}, {"quantity": "the formation energy of charge +2, in eV, with atoms exchanged with their elements and the Fermi level at the valence edge of In₀.₅Ga₀.₅As", "methods_and_checks": ["Plane-wave PAW DFT, with waves that fade out about a cutoff of 510 eV and end at 561, the one k-point (¼, ¼, ¼) and 0.01 eV of Gaussian smearing. The meta-GGA r²SCAN and the screened hybrid HSE06 each relaxed all the atoms, at a fixed lattice. Each cell is a periodic stack of 200 to 350 atoms or so, and a charge's images are corrected for in a model of layered dielectrics. Each charge has the lowest form that a search found near that site with the charge kept at the defect. Where a level lies outside the stack's gap, one of its charges is only metastable, and may lie several eV over a form that gives its carrier to the bands. A layer's band edges are calculated apart, in the same functional on a k-mesh, and lined up by the potential at its inner atoms. They are the bulk material's, and lack a thin layer's confinement, though a monolayer's are those of the lone sheet. A crystal's have r²SCAN's shift from spin–orbit coupling, which nothing else has, and a glass's lie in the tails of its bands. Against 10 measured levels of dangling bonds at Si and SiC under SiO₂, HSE06 was 0.58 eV off on average (28% of the gap). That failed our check, as it did no better between like cases than predicting no change. On Si its +1/0 levels were on average 0.31 eV too low (28%), and its 0/−1 levels 0.13 eV too high (12%). On SiC those of a C adatom over a second-layer C, which may not be the measured centre, were 2.01 eV too high (62%). Against 46 measured levels of main-group defects in bulk crystals, placed in the middle of such stacks' channels, HSE06 gave a value for 43, and was 0.13 eV off on average (7% of the gap). That missed our marks, but beat predicting no change between like cases. Against 24 measured levels of transition metals placed likewise, HSE06 was 0.18 eV off on average (13% of the gap). That passed our check. Against 7 measured valence offsets of heterojunctions, HSE06 was 0.12 eV off on average (23% of their size). That missed our marks, but beat predicting no change between like cases. HSE06's isotropic hyperfine couplings were a median of 22% from 9 measured ones. That missed our marks, but beat predicting no change between like cases."], "members": [{"member": "8.1 Å into the In₀.₅Ga₀.₅As from interface 1, the (001) interface of In₀.₅Ga₀.₅As under InP (at In57, which was bonded to four As)", "note": "In HSE06's charge +3, +2, +1 and 0 a neighbouring As has moved into the vacant site and left its own, which makes another defect. So a level between such a charge and another joins two different defects. A cell of twice the area moves HSE06's energy of charge +1 by +0.16 eV, so the values aren't converged to better than that.", "HSE06": 3.04, "HISS": 3.28, "r²SCAN": 3.47}, {"member": "5.1 Å into the In₀.₅Ga₀.₅As from interface 1, the (001) interface of In₀.₅Ga₀.₅As under InP (at In73, which was bonded to four As)", "note": "In HSE06's charge +3, +2, +1 and 0 a neighbouring As has moved into the vacant site and left its own, which makes another defect. So a level between such a charge and another joins two different defects. A cell of twice the area moves HSE06's energy of charge +1 by +0.16 eV, so the values aren't converged to better than that.", "HSE06": 3.07, "HISS": 3.31, "r²SCAN": 3.5}, {"member": "2.2 Å into the In₀.₅Ga₀.₅As from interface 1, the (001) interface of In₀.₅Ga₀.₅As under InP (at In89, which was bonded to four As)", "note": "In r²SCAN charge −3 lies 0.16 eV lower, by its relaxation alone, once the defect has moved to a site nearby, which isn't counted here. In HSE06's charge +3, +2, +1 and 0 a neighbouring As has moved into the vacant site and left its own, which makes another defect. So a level between such a charge and another joins two different defects. A cell of twice the area moves HSE06's energy of charge 0 by +0.16 eV, so the values aren't converged to better than that.", "HSE06": 3.01, "HISS": 3.29, "r²SCAN": 3.44}, {"member": "0.8 Å into the InP from interface 1, the (001) interface of In₀.₅Ga₀.₅As under InP (at In112, which was bonded to two As and two P)", "note": "In HSE06's charge +3, +2 and 0 a neighbouring As has moved into the vacant site and left its own, which makes another defect. So a level between such a charge and another joins two different defects. In HSE06's charge +1 a neighbouring P has moved into the vacant site and left its own, which makes another defect. So a level between such a charge and another joins two different defects. A cell of twice the area moves HSE06's energy of charge +1 by +0.15 eV, so the values aren't converged to better than that.", "HSE06": 3.25, "HISS": 3.55}, {"member": "6.7 Å into the InP from interface 1, the (001) interface of In₀.₅Ga₀.₅As under InP (at In144, which was bonded to four P)", "note": "In HSE06's charge +3, +2, +1, 0 and −1 a neighbouring P has moved into the vacant site and left its own, which makes another defect. So a level between such a charge and another joins two different defects. In charge 0 the atoms ended in different forms in HSE06 and r²SCAN, so part of their difference is one of structure. A cell of twice the area moves HSE06's energy of charge −1 by +0.18 eV, so the values aren't converged to better than that.", "HSE06": 3.54, "HISS": 3.85}], "agreement": {"margin": 0.05, "all methods": {"on_each_member's_sign": {"agree": 5, "disagree": 0}, "on_each_pair's_order": {"agree": 7, "disagree": 0, "too_close_to_tell": 3}}, "HISS against HSE06": {"on_each_member's_sign": {"agree": 5, "disagree": 0}, "on_each_pair's_order": {"agree": 7, "disagree": 0, "too_close_to_tell": 3}, "mean_difference": 0.274, "mean_absolute_difference_as_percent_of_the_mean_size": 8.6, "mean_absolute_difference_in_changes_between_members_as_percent_of_their_mean_size": 15.7}, "r²SCAN against HSE06": {"on_each_member's_sign": {"agree": 3, "disagree": 0}, "on_each_pair's_order": {"agree": 1, "disagree": 0, "too_close_to_tell": 2}, "mean_difference": 0.43, "mean_absolute_difference_as_percent_of_the_mean_size": 14.1, "mean_absolute_difference_in_changes_between_members_as_percent_of_their_mean_size": null}}}, {"quantity": "the formation energy of charge +1, in eV, with atoms exchanged with their elements and the Fermi level at the valence edge of In₀.₅Ga₀.₅As", "methods_and_checks": ["Plane-wave PAW DFT, with waves that fade out about a cutoff of 510 eV and end at 561, the one k-point (¼, ¼, ¼) and 0.01 eV of Gaussian smearing. The meta-GGA r²SCAN and the screened hybrid HSE06 each relaxed all the atoms, at a fixed lattice. Each cell is a periodic stack of 200 to 350 atoms or so, and a charge's images are corrected for in a model of layered dielectrics. Each charge has the lowest form that a search found near that site with the charge kept at the defect. Where a level lies outside the stack's gap, one of its charges is only metastable, and may lie several eV over a form that gives its carrier to the bands. A layer's band edges are calculated apart, in the same functional on a k-mesh, and lined up by the potential at its inner atoms. They are the bulk material's, and lack a thin layer's confinement, though a monolayer's are those of the lone sheet. A crystal's have r²SCAN's shift from spin–orbit coupling, which nothing else has, and a glass's lie in the tails of its bands. Against 10 measured levels of dangling bonds at Si and SiC under SiO₂, HSE06 was 0.58 eV off on average (28% of the gap). That failed our check, as it did no better between like cases than predicting no change. On Si its +1/0 levels were on average 0.31 eV too low (28%), and its 0/−1 levels 0.13 eV too high (12%). On SiC those of a C adatom over a second-layer C, which may not be the measured centre, were 2.01 eV too high (62%). Against 46 measured levels of main-group defects in bulk crystals, placed in the middle of such stacks' channels, HSE06 gave a value for 43, and was 0.13 eV off on average (7% of the gap). That missed our marks, but beat predicting no change between like cases. Against 24 measured levels of transition metals placed likewise, HSE06 was 0.18 eV off on average (13% of the gap). That passed our check. Against 7 measured valence offsets of heterojunctions, HSE06 was 0.12 eV off on average (23% of their size). That missed our marks, but beat predicting no change between like cases. HSE06's isotropic hyperfine couplings were a median of 22% from 9 measured ones. That missed our marks, but beat predicting no change between like cases."], "members": [{"member": "8.1 Å into the In₀.₅Ga₀.₅As from interface 1, the (001) interface of In₀.₅Ga₀.₅As under InP (at In57, which was bonded to four As)", "note": "In HSE06's charge +3, +2, +1 and 0 a neighbouring As has moved into the vacant site and left its own, which makes another defect. So a level between such a charge and another joins two different defects. A cell of twice the area moves HSE06's energy of charge +1 by +0.16 eV, so the values aren't converged to better than that.", "HSE06": 2.85, "HISS": 3.34, "r²SCAN": 3.08}, {"member": "5.1 Å into the In₀.₅Ga₀.₅As from interface 1, the (001) interface of In₀.₅Ga₀.₅As under InP (at In73, which was bonded to four As)", "note": "In HSE06's charge +3, +2, +1 and 0 a neighbouring As has moved into the vacant site and left its own, which makes another defect. So a level between such a charge and another joins two different defects. A cell of twice the area moves HSE06's energy of charge +1 by +0.16 eV, so the values aren't converged to better than that.", "HSE06": 2.83, "HISS": 3.32, "r²SCAN": 3.07}, {"member": "2.2 Å into the In₀.₅Ga₀.₅As from interface 1, the (001) interface of In₀.₅Ga₀.₅As under InP (at In89, which was bonded to four As)", "note": "In r²SCAN charge −3 lies 0.16 eV lower, by its relaxation alone, once the defect has moved to a site nearby, which isn't counted here. In HSE06's charge +3, +2, +1 and 0 a neighbouring As has moved into the vacant site and left its own, which makes another defect. So a level between such a charge and another joins two different defects. A cell of twice the area moves HSE06's energy of charge 0 by +0.16 eV, so the values aren't converged to better than that.", "HSE06": 2.61, "HISS": 3.07, "r²SCAN": 2.86}, {"member": "0.8 Å into the InP from interface 1, the (001) interface of In₀.₅Ga₀.₅As under InP (at In112, which was bonded to two As and two P)", "note": "In HSE06's charge +3, +2 and 0 a neighbouring As has moved into the vacant site and left its own, which makes another defect. So a level between such a charge and another joins two different defects. In HSE06's charge +1 a neighbouring P has moved into the vacant site and left its own, which makes another defect. So a level between such a charge and another joins two different defects. A cell of twice the area moves HSE06's energy of charge +1 by +0.15 eV, so the values aren't converged to better than that.", "HSE06": 2.9, "HISS": 3.41, "r²SCAN": 3.15}, {"member": "3.7 Å into the InP from interface 1, the (001) interface of In₀.₅Ga₀.₅As under InP (at In127, which was bonded to four P)", "note": "In HSE06's charge +1, 0 and −1 a neighbouring P has moved into the vacant site and left its own, which makes another defect. So a level between such a charge and another joins two different defects. A cell of twice the area moves HSE06's energy of charge −1 by +0.18 eV, so the values aren't converged to better than that.", "HSE06": 3.07, "HISS": 3.58, "r²SCAN": 3.3}, {"member": "6.7 Å into the InP from interface 1, the (001) interface of In₀.₅Ga₀.₅As under InP (at In144, which was bonded to four P)", "note": "In HSE06's charge +3, +2, +1, 0 and −1 a neighbouring P has moved into the vacant site and left its own, which makes another defect. So a level between such a charge and another joins two different defects. In charge 0 the atoms ended in different forms in HSE06 and r²SCAN, so part of their difference is one of structure. A cell of twice the area moves HSE06's energy of charge −1 by +0.18 eV, so the values aren't converged to better than that.", "HSE06": 3.05, "HISS": 3.56, "r²SCAN": 3.28}], "agreement": {"margin": 0.05, "all methods": {"on_each_member's_sign": {"agree": 6, "disagree": 0}, "on_each_pair's_order": {"agree": 12, "disagree": 0, "too_close_to_tell": 3}}, "HISS against HSE06": {"on_each_member's_sign": {"agree": 6, "disagree": 0}, "on_each_pair's_order": {"agree": 12, "disagree": 0, "too_close_to_tell": 3}, "mean_difference": 0.495, "mean_absolute_difference_as_percent_of_the_mean_size": 17.2, "mean_absolute_difference_in_changes_between_members_as_percent_of_their_mean_size": 11.0}, "r²SCAN against HSE06": {"on_each_member's_sign": {"agree": 6, "disagree": 0}, "on_each_pair's_order": {"agree": 12, "disagree": 0, "too_close_to_tell": 3}, "mean_difference": 0.238, "mean_absolute_difference_as_percent_of_the_mean_size": 8.3, "mean_absolute_difference_in_changes_between_members_as_percent_of_their_mean_size": 5.6}}}, {"quantity": "the formation energy of charge 0, in eV, with atoms exchanged with their elements", "methods_and_checks": ["Plane-wave PAW DFT, with waves that fade out about a cutoff of 510 eV and end at 561, the one k-point (¼, ¼, ¼) and 0.01 eV of Gaussian smearing. The meta-GGA r²SCAN and the screened hybrid HSE06 each relaxed all the atoms, at a fixed lattice. Each cell is a periodic stack of 200 to 350 atoms or so, and a charge's images are corrected for in a model of layered dielectrics. Each charge has the lowest form that a search found near that site with the charge kept at the defect. Where a level lies outside the stack's gap, one of its charges is only metastable, and may lie several eV over a form that gives its carrier to the bands. A layer's band edges are calculated apart, in the same functional on a k-mesh, and lined up by the potential at its inner atoms. They are the bulk material's, and lack a thin layer's confinement, though a monolayer's are those of the lone sheet. A crystal's have r²SCAN's shift from spin–orbit coupling, which nothing else has, and a glass's lie in the tails of its bands. Against 10 measured levels of dangling bonds at Si and SiC under SiO₂, HSE06 was 0.58 eV off on average (28% of the gap). That failed our check, as it did no better between like cases than predicting no change. On Si its +1/0 levels were on average 0.31 eV too low (28%), and its 0/−1 levels 0.13 eV too high (12%). On SiC those of a C adatom over a second-layer C, which may not be the measured centre, were 2.01 eV too high (62%). Against 46 measured levels of main-group defects in bulk crystals, placed in the middle of such stacks' channels, HSE06 gave a value for 43, and was 0.13 eV off on average (7% of the gap). That missed our marks, but beat predicting no change between like cases. Against 24 measured levels of transition metals placed likewise, HSE06 was 0.18 eV off on average (13% of the gap). That passed our check. Against 7 measured valence offsets of heterojunctions, HSE06 was 0.12 eV off on average (23% of their size). That missed our marks, but beat predicting no change between like cases. HSE06's isotropic hyperfine couplings were a median of 22% from 9 measured ones. That missed our marks, but beat predicting no change between like cases."], "members": [{"member": "8.1 Å into the In₀.₅Ga₀.₅As from interface 1, the (001) interface of In₀.₅Ga₀.₅As under InP (at In57, which was bonded to four As)", "note": "In HSE06's charge +3, +2, +1 and 0 a neighbouring As has moved into the vacant site and left its own, which makes another defect. So a level between such a charge and another joins two different defects. A cell of twice the area moves HSE06's energy of charge +1 by +0.16 eV, so the values aren't converged to better than that.", "HSE06": 3.63, "HISS": 4.37, "r²SCAN": 3.59}, {"member": "5.1 Å into the In₀.₅Ga₀.₅As from interface 1, the (001) interface of In₀.₅Ga₀.₅As under InP (at In73, which was bonded to four As)", "note": "In HSE06's charge +3, +2, +1 and 0 a neighbouring As has moved into the vacant site and left its own, which makes another defect. So a level between such a charge and another joins two different defects. A cell of twice the area moves HSE06's energy of charge +1 by +0.16 eV, so the values aren't converged to better than that.", "HSE06": 3.64, "HISS": 4.39, "r²SCAN": 3.6}, {"member": "2.2 Å into the In₀.₅Ga₀.₅As from interface 1, the (001) interface of In₀.₅Ga₀.₅As under InP (at In89, which was bonded to four As)", "note": "In r²SCAN charge −3 lies 0.16 eV lower, by its relaxation alone, once the defect has moved to a site nearby, which isn't counted here. In HSE06's charge +3, +2, +1 and 0 a neighbouring As has moved into the vacant site and left its own, which makes another defect. So a level between such a charge and another joins two different defects. A cell of twice the area moves HSE06's energy of charge 0 by +0.16 eV, so the values aren't converged to better than that.", "HSE06": 3.34, "HISS": 4.01, "r²SCAN": 3.33}, {"member": "0.8 Å into the InP from interface 1, the (001) interface of In₀.₅Ga₀.₅As under InP (at In112, which was bonded to two As and two P)", "note": "In HSE06's charge +3, +2 and 0 a neighbouring As has moved into the vacant site and left its own, which makes another defect. So a level between such a charge and another joins two different defects. In HSE06's charge +1 a neighbouring P has moved into the vacant site and left its own, which makes another defect. So a level between such a charge and another joins two different defects. A cell of twice the area moves HSE06's energy of charge +1 by +0.15 eV, so the values aren't converged to better than that.", "HSE06": 3.7, "HISS": 4.39, "r²SCAN": 3.68}, {"member": "3.7 Å into the InP from interface 1, the (001) interface of In₀.₅Ga₀.₅As under InP (at In127, which was bonded to four P)", "note": "In HSE06's charge +1, 0 and −1 a neighbouring P has moved into the vacant site and left its own, which makes another defect. So a level between such a charge and another joins two different defects. A cell of twice the area moves HSE06's energy of charge −1 by +0.18 eV, so the values aren't converged to better than that.", "HSE06": 3.78, "HISS": 4.49, "r²SCAN": 3.75}, {"member": "6.7 Å into the InP from interface 1, the (001) interface of In₀.₅Ga₀.₅As under InP (at In144, which was bonded to four P)", "note": "In HSE06's charge +3, +2, +1, 0 and −1 a neighbouring P has moved into the vacant site and left its own, which makes another defect. So a level between such a charge and another joins two different defects. In charge 0 the atoms ended in different forms in HSE06 and r²SCAN, so part of their difference is one of structure. A cell of twice the area moves HSE06's energy of charge −1 by +0.18 eV, so the values aren't converged to better than that.", "HSE06": 3.89, "HISS": 4.61, "r²SCAN": 3.85}], "agreement": {"margin": 0.05, "all methods": {"on_each_member's_sign": {"agree": 6, "disagree": 0}, "on_each_pair's_order": {"agree": 12, "disagree": 0, "too_close_to_tell": 3}}, "HISS against HSE06": {"on_each_member's_sign": {"agree": 6, "disagree": 0}, "on_each_pair's_order": {"agree": 12, "disagree": 0, "too_close_to_tell": 3}, "mean_difference": 0.713, "mean_absolute_difference_as_percent_of_the_mean_size": 19.5, "mean_absolute_difference_in_changes_between_members_as_percent_of_their_mean_size": 17.2}, "r²SCAN against HSE06": {"on_each_member's_sign": {"agree": 6, "disagree": 0}, "on_each_pair's_order": {"agree": 14, "disagree": 0, "too_close_to_tell": 1}, "mean_difference": -0.03, "mean_absolute_difference_as_percent_of_the_mean_size": 0.8, "mean_absolute_difference_in_changes_between_members_as_percent_of_their_mean_size": 6.7}}}, {"quantity": "the formation energy of charge −1, in eV, with atoms exchanged with their elements and the Fermi level at the valence edge of In₀.₅Ga₀.₅As", "methods_and_checks": ["Plane-wave PAW DFT, with waves that fade out about a cutoff of 510 eV and end at 561, the one k-point (¼, ¼, ¼) and 0.01 eV of Gaussian smearing. The meta-GGA r²SCAN and the screened hybrid HSE06 each relaxed all the atoms, at a fixed lattice. Each cell is a periodic stack of 200 to 350 atoms or so, and a charge's images are corrected for in a model of layered dielectrics. Each charge has the lowest form that a search found near that site with the charge kept at the defect. Where a level lies outside the stack's gap, one of its charges is only metastable, and may lie several eV over a form that gives its carrier to the bands. A layer's band edges are calculated apart, in the same functional on a k-mesh, and lined up by the potential at its inner atoms. They are the bulk material's, and lack a thin layer's confinement, though a monolayer's are those of the lone sheet. A crystal's have r²SCAN's shift from spin–orbit coupling, which nothing else has, and a glass's lie in the tails of its bands. Against 10 measured levels of dangling bonds at Si and SiC under SiO₂, HSE06 was 0.58 eV off on average (28% of the gap). That failed our check, as it did no better between like cases than predicting no change. On Si its +1/0 levels were on average 0.31 eV too low (28%), and its 0/−1 levels 0.13 eV too high (12%). On SiC those of a C adatom over a second-layer C, which may not be the measured centre, were 2.01 eV too high (62%). Against 46 measured levels of main-group defects in bulk crystals, placed in the middle of such stacks' channels, HSE06 gave a value for 43, and was 0.13 eV off on average (7% of the gap). That missed our marks, but beat predicting no change between like cases. Against 24 measured levels of transition metals placed likewise, HSE06 was 0.18 eV off on average (13% of the gap). That passed our check. Against 7 measured valence offsets of heterojunctions, HSE06 was 0.12 eV off on average (23% of their size). That missed our marks, but beat predicting no change between like cases. HSE06's isotropic hyperfine couplings were a median of 22% from 9 measured ones. That missed our marks, but beat predicting no change between like cases."], "members": [{"member": "8.1 Å into the In₀.₅Ga₀.₅As from interface 1, the (001) interface of In₀.₅Ga₀.₅As under InP (at In57, which was bonded to four As)", "note": "In HSE06's charge +3, +2, +1 and 0 a neighbouring As has moved into the vacant site and left its own, which makes another defect. So a level between such a charge and another joins two different defects. A cell of twice the area moves HSE06's energy of charge +1 by +0.16 eV, so the values aren't converged to better than that.", "HSE06": 3.92, "HISS": 4.6, "r²SCAN": 3.54}, {"member": "5.1 Å into the In₀.₅Ga₀.₅As from interface 1, the (001) interface of In₀.₅Ga₀.₅As under InP (at In73, which was bonded to four As)", "note": "In HSE06's charge +3, +2, +1 and 0 a neighbouring As has moved into the vacant site and left its own, which makes another defect. So a level between such a charge and another joins two different defects. A cell of twice the area moves HSE06's energy of charge +1 by +0.16 eV, so the values aren't converged to better than that.", "HSE06": 3.95, "HISS": 4.63, "r²SCAN": 3.57}, {"member": "2.2 Å into the In₀.₅Ga₀.₅As from interface 1, the (001) interface of In₀.₅Ga₀.₅As under InP (at In89, which was bonded to four As)", "note": "In r²SCAN charge −3 lies 0.16 eV lower, by its relaxation alone, once the defect has moved to a site nearby, which isn't counted here. In HSE06's charge +3, +2, +1 and 0 a neighbouring As has moved into the vacant site and left its own, which makes another defect. So a level between such a charge and another joins two different defects. A cell of twice the area moves HSE06's energy of charge 0 by +0.16 eV, so the values aren't converged to better than that.", "HSE06": 3.93, "HISS": 4.61, "r²SCAN": 3.55}, {"member": "0.8 Å into the InP from interface 1, the (001) interface of In₀.₅Ga₀.₅As under InP (at In112, which was bonded to two As and two P)", "note": "In HSE06's charge +3, +2 and 0 a neighbouring As has moved into the vacant site and left its own, which makes another defect. So a level between such a charge and another joins two different defects. In HSE06's charge +1 a neighbouring P has moved into the vacant site and left its own, which makes another defect. So a level between such a charge and another joins two different defects. A cell of twice the area moves HSE06's energy of charge +1 by +0.15 eV, so the values aren't converged to better than that.", "HSE06": 4.29, "HISS": 4.9, "r²SCAN": 3.9}, {"member": "3.7 Å into the InP from interface 1, the (001) interface of In₀.₅Ga₀.₅As under InP (at In127, which was bonded to four P)", "note": "In HSE06's charge +1, 0 and −1 a neighbouring P has moved into the vacant site and left its own, which makes another defect. So a level between such a charge and another joins two different defects. A cell of twice the area moves HSE06's energy of charge −1 by +0.18 eV, so the values aren't converged to better than that.", "HSE06": 4.49, "HISS": 5.43, "r²SCAN": 4.24}, {"member": "6.7 Å into the InP from interface 1, the (001) interface of In₀.₅Ga₀.₅As under InP (at In144, which was bonded to four P)", "note": "In HSE06's charge +3, +2, +1, 0 and −1 a neighbouring P has moved into the vacant site and left its own, which makes another defect. So a level between such a charge and another joins two different defects. In charge 0 the atoms ended in different forms in HSE06 and r²SCAN, so part of their difference is one of structure. A cell of twice the area moves HSE06's energy of charge −1 by +0.18 eV, so the values aren't converged to better than that.", "HSE06": 4.67, "HISS": 5.6, "r²SCAN": 4.4}], "agreement": {"margin": 0.05, "all methods": {"on_each_member's_sign": {"agree": 6, "disagree": 0}, "on_each_pair's_order": {"agree": 12, "disagree": 0, "too_close_to_tell": 3}}, "HISS against HSE06": {"on_each_member's_sign": {"agree": 6, "disagree": 0}, "on_each_pair's_order": {"agree": 12, "disagree": 0, "too_close_to_tell": 3}, "mean_difference": 0.753, "mean_absolute_difference_as_percent_of_the_mean_size": 17.9, "mean_absolute_difference_in_changes_between_members_as_percent_of_their_mean_size": 41.6}, "r²SCAN against HSE06": {"on_each_member's_sign": {"agree": 6, "disagree": 0}, "on_each_pair's_order": {"agree": 12, "disagree": 0, "too_close_to_tell": 3}, "mean_difference": -0.342, "mean_absolute_difference_as_percent_of_the_mean_size": 8.1, "mean_absolute_difference_in_changes_between_members_as_percent_of_their_mean_size": 17.9}}}, {"quantity": "the formation energy of charge −2, in eV, with atoms exchanged with their elements and the Fermi level at the valence edge of In₀.₅Ga₀.₅As", "methods_and_checks": ["Plane-wave PAW DFT, with waves that fade out about a cutoff of 510 eV and end at 561, the one k-point (¼, ¼, ¼) and 0.01 eV of Gaussian smearing. The meta-GGA r²SCAN and the screened hybrid HSE06 each relaxed all the atoms, at a fixed lattice. Each cell is a periodic stack of 200 to 350 atoms or so, and a charge's images are corrected for in a model of layered dielectrics. Each charge has the lowest form that a search found near that site with the charge kept at the defect. Where a level lies outside the stack's gap, one of its charges is only metastable, and may lie several eV over a form that gives its carrier to the bands. A layer's band edges are calculated apart, in the same functional on a k-mesh, and lined up by the potential at its inner atoms. They are the bulk material's, and lack a thin layer's confinement, though a monolayer's are those of the lone sheet. A crystal's have r²SCAN's shift from spin–orbit coupling, which nothing else has, and a glass's lie in the tails of its bands. Against 10 measured levels of dangling bonds at Si and SiC under SiO₂, HSE06 was 0.58 eV off on average (28% of the gap). That failed our check, as it did no better between like cases than predicting no change. On Si its +1/0 levels were on average 0.31 eV too low (28%), and its 0/−1 levels 0.13 eV too high (12%). On SiC those of a C adatom over a second-layer C, which may not be the measured centre, were 2.01 eV too high (62%). Against 46 measured levels of main-group defects in bulk crystals, placed in the middle of such stacks' channels, HSE06 gave a value for 43, and was 0.13 eV off on average (7% of the gap). That missed our marks, but beat predicting no change between like cases. Against 24 measured levels of transition metals placed likewise, HSE06 was 0.18 eV off on average (13% of the gap). That passed our check. Against 7 measured valence offsets of heterojunctions, HSE06 was 0.12 eV off on average (23% of their size). That missed our marks, but beat predicting no change between like cases. HSE06's isotropic hyperfine couplings were a median of 22% from 9 measured ones. That missed our marks, but beat predicting no change between like cases."], "members": [{"member": "8.1 Å into the In₀.₅Ga₀.₅As from interface 1, the (001) interface of In₀.₅Ga₀.₅As under InP (at In57, which was bonded to four As)", "note": "In HSE06's charge +3, +2, +1 and 0 a neighbouring As has moved into the vacant site and left its own, which makes another defect. So a level between such a charge and another joins two different defects. A cell of twice the area moves HSE06's energy of charge +1 by +0.16 eV, so the values aren't converged to better than that.", "HSE06": 4.27, "HISS": 5.14, "r²SCAN": 3.73}, {"member": "5.1 Å into the In₀.₅Ga₀.₅As from interface 1, the (001) interface of In₀.₅Ga₀.₅As under InP (at In73, which was bonded to four As)", "note": "In HSE06's charge +3, +2, +1 and 0 a neighbouring As has moved into the vacant site and left its own, which makes another defect. So a level between such a charge and another joins two different defects. A cell of twice the area moves HSE06's energy of charge +1 by +0.16 eV, so the values aren't converged to better than that.", "HSE06": 4.29, "HISS": 5.16, "r²SCAN": 3.75}, {"member": "2.2 Å into the In₀.₅Ga₀.₅As from interface 1, the (001) interface of In₀.₅Ga₀.₅As under InP (at In89, which was bonded to four As)", "note": "In r²SCAN charge −3 lies 0.16 eV lower, by its relaxation alone, once the defect has moved to a site nearby, which isn't counted here. In HSE06's charge +3, +2, +1 and 0 a neighbouring As has moved into the vacant site and left its own, which makes another defect. So a level between such a charge and another joins two different defects. A cell of twice the area moves HSE06's energy of charge 0 by +0.16 eV, so the values aren't converged to better than that.", "HSE06": 4.28, "HISS": 5.24, "r²SCAN": 3.69}, {"member": "0.8 Å into the InP from interface 1, the (001) interface of In₀.₅Ga₀.₅As under InP (at In112, which was bonded to two As and two P)", "note": "In HSE06's charge +3, +2 and 0 a neighbouring As has moved into the vacant site and left its own, which makes another defect. So a level between such a charge and another joins two different defects. In HSE06's charge +1 a neighbouring P has moved into the vacant site and left its own, which makes another defect. So a level between such a charge and another joins two different defects. A cell of twice the area moves HSE06's energy of charge +1 by +0.15 eV, so the values aren't converged to better than that.", "HSE06": 4.49, "HISS": 5.38, "r²SCAN": 3.92}, {"member": "3.7 Å into the InP from interface 1, the (001) interface of In₀.₅Ga₀.₅As under InP (at In127, which was bonded to four P)", "note": "In HSE06's charge +1, 0 and −1 a neighbouring P has moved into the vacant site and left its own, which makes another defect. So a level between such a charge and another joins two different defects. A cell of twice the area moves HSE06's energy of charge −1 by +0.18 eV, so the values aren't converged to better than that.", "HSE06": 4.96, "HISS": 5.74, "r²SCAN": 4.4}, {"member": "6.7 Å into the InP from interface 1, the (001) interface of In₀.₅Ga₀.₅As under InP (at In144, which was bonded to four P)", "note": "In HSE06's charge +3, +2, +1, 0 and −1 a neighbouring P has moved into the vacant site and left its own, which makes another defect. So a level between such a charge and another joins two different defects. In charge 0 the atoms ended in different forms in HSE06 and r²SCAN, so part of their difference is one of structure. A cell of twice the area moves HSE06's energy of charge −1 by +0.18 eV, so the values aren't converged to better than that.", "HSE06": 5.01, "HISS": 5.79, "r²SCAN": 4.46}], "agreement": {"margin": 0.05, "all methods": {"on_each_member's_sign": {"agree": 6, "disagree": 0}, "on_each_pair's_order": {"agree": 11, "disagree": 1, "too_close_to_tell": 3}}, "HISS against HSE06": {"on_each_member's_sign": {"agree": 6, "disagree": 0}, "on_each_pair's_order": {"agree": 11, "disagree": 0, "too_close_to_tell": 4}, "mean_difference": 0.858, "mean_absolute_difference_as_percent_of_the_mean_size": 18.9, "mean_absolute_difference_in_changes_between_members_as_percent_of_their_mean_size": 20.7}, "r²SCAN against HSE06": {"on_each_member's_sign": {"agree": 6, "disagree": 0}, "on_each_pair's_order": {"agree": 11, "disagree": 0, "too_close_to_tell": 4}, "mean_difference": -0.558, "mean_absolute_difference_as_percent_of_the_mean_size": 12.3, "mean_absolute_difference_in_changes_between_members_as_percent_of_their_mean_size": 5.9}}}, {"quantity": "the formation energy of charge −3, in eV, with atoms exchanged with their elements and the Fermi level at the valence edge of In₀.₅Ga₀.₅As", "methods_and_checks": ["Plane-wave PAW DFT, with waves that fade out about a cutoff of 510 eV and end at 561, the one k-point (¼, ¼, ¼) and 0.01 eV of Gaussian smearing. The meta-GGA r²SCAN and the screened hybrid HSE06 each relaxed all the atoms, at a fixed lattice. Each cell is a periodic stack of 200 to 350 atoms or so, and a charge's images are corrected for in a model of layered dielectrics. Each charge has the lowest form that a search found near that site with the charge kept at the defect. Where a level lies outside the stack's gap, one of its charges is only metastable, and may lie several eV over a form that gives its carrier to the bands. A layer's band edges are calculated apart, in the same functional on a k-mesh, and lined up by the potential at its inner atoms. They are the bulk material's, and lack a thin layer's confinement, though a monolayer's are those of the lone sheet. A crystal's have r²SCAN's shift from spin–orbit coupling, which nothing else has, and a glass's lie in the tails of its bands. Against 10 measured levels of dangling bonds at Si and SiC under SiO₂, HSE06 was 0.58 eV off on average (28% of the gap). That failed our check, as it did no better between like cases than predicting no change. On Si its +1/0 levels were on average 0.31 eV too low (28%), and its 0/−1 levels 0.13 eV too high (12%). On SiC those of a C adatom over a second-layer C, which may not be the measured centre, were 2.01 eV too high (62%). Against 46 measured levels of main-group defects in bulk crystals, placed in the middle of such stacks' channels, HSE06 gave a value for 43, and was 0.13 eV off on average (7% of the gap). That missed our marks, but beat predicting no change between like cases. Against 24 measured levels of transition metals placed likewise, HSE06 was 0.18 eV off on average (13% of the gap). That passed our check. Against 7 measured valence offsets of heterojunctions, HSE06 was 0.12 eV off on average (23% of their size). That missed our marks, but beat predicting no change between like cases. HSE06's isotropic hyperfine couplings were a median of 22% from 9 measured ones. That missed our marks, but beat predicting no change between like cases."], "members": [{"member": "8.1 Å into the In₀.₅Ga₀.₅As from interface 1, the (001) interface of In₀.₅Ga₀.₅As under InP (at In57, which was bonded to four As)", "note": "In HSE06's charge +3, +2, +1 and 0 a neighbouring As has moved into the vacant site and left its own, which makes another defect. So a level between such a charge and another joins two different defects. A cell of twice the area moves HSE06's energy of charge +1 by +0.16 eV, so the values aren't converged to better than that.", "HSE06": 4.85, "HISS": 5.95, "r²SCAN": 4.13}, {"member": "5.1 Å into the In₀.₅Ga₀.₅As from interface 1, the (001) interface of In₀.₅Ga₀.₅As under InP (at In73, which was bonded to four As)", "note": "In HSE06's charge +3, +2, +1 and 0 a neighbouring As has moved into the vacant site and left its own, which makes another defect. So a level between such a charge and another joins two different defects. A cell of twice the area moves HSE06's energy of charge +1 by +0.16 eV, so the values aren't converged to better than that.", "HSE06": 4.87, "HISS": 5.96, "r²SCAN": 4.15}, {"member": "2.2 Å into the In₀.₅Ga₀.₅As from interface 1, the (001) interface of In₀.₅Ga₀.₅As under InP (at In89, which was bonded to four As)", "note": "In r²SCAN charge −3 lies 0.16 eV lower, by its relaxation alone, once the defect has moved to a site nearby, which isn't counted here. In HSE06's charge +3, +2, +1 and 0 a neighbouring As has moved into the vacant site and left its own, which makes another defect. So a level between such a charge and another joins two different defects. A cell of twice the area moves HSE06's energy of charge 0 by +0.16 eV, so the values aren't converged to better than that.", "HSE06": 4.83, "HISS": 5.93, "r²SCAN": 4.11}, {"member": "0.8 Å into the InP from interface 1, the (001) interface of In₀.₅Ga₀.₅As under InP (at In112, which was bonded to two As and two P)", "note": "In HSE06's charge +3, +2 and 0 a neighbouring As has moved into the vacant site and left its own, which makes another defect. So a level between such a charge and another joins two different defects. In HSE06's charge +1 a neighbouring P has moved into the vacant site and left its own, which makes another defect. So a level between such a charge and another joins two different defects. A cell of twice the area moves HSE06's energy of charge +1 by +0.15 eV, so the values aren't converged to better than that.", "HSE06": 5.1, "HISS": 6.16, "r²SCAN": 4.36}, {"member": "3.7 Å into the InP from interface 1, the (001) interface of In₀.₅Ga₀.₅As under InP (at In127, which was bonded to four P)", "note": "In HSE06's charge +1, 0 and −1 a neighbouring P has moved into the vacant site and left its own, which makes another defect. So a level between such a charge and another joins two different defects. A cell of twice the area moves HSE06's energy of charge −1 by +0.18 eV, so the values aren't converged to better than that.", "HSE06": 5.45, "HISS": 6.49, "r²SCAN": 4.7}, {"member": "6.7 Å into the InP from interface 1, the (001) interface of In₀.₅Ga₀.₅As under InP (at In144, which was bonded to four P)", "note": "In HSE06's charge +3, +2, +1, 0 and −1 a neighbouring P has moved into the vacant site and left its own, which makes another defect. So a level between such a charge and another joins two different defects. In charge 0 the atoms ended in different forms in HSE06 and r²SCAN, so part of their difference is one of structure. A cell of twice the area moves HSE06's energy of charge −1 by +0.18 eV, so the values aren't converged to better than that.", "HSE06": 5.49, "HISS": 6.54, "r²SCAN": 4.74}], "agreement": {"margin": 0.05, "all methods": {"on_each_member's_sign": {"agree": 6, "disagree": 0}, "on_each_pair's_order": {"agree": 11, "disagree": 0, "too_close_to_tell": 4}}, "HISS against HSE06": {"on_each_member's_sign": {"agree": 6, "disagree": 0}, "on_each_pair's_order": {"agree": 11, "disagree": 0, "too_close_to_tell": 4}, "mean_difference": 1.07, "mean_absolute_difference_as_percent_of_the_mean_size": 21.1, "mean_absolute_difference_in_changes_between_members_as_percent_of_their_mean_size": 9.0}, "r²SCAN against HSE06": {"on_each_member's_sign": {"agree": 6, "disagree": 0}, "on_each_pair's_order": {"agree": 11, "disagree": 0, "too_close_to_tell": 4}, "mean_difference": -0.733, "mean_absolute_difference_as_percent_of_the_mean_size": 14.4, "mean_absolute_difference_in_changes_between_members_as_percent_of_their_mean_size": 4.9}}}, {"quantity": "the level +1/−3, in eV over the valence edge of In₀.₅Ga₀.₅As", "methods_and_checks": ["Plane-wave PAW DFT, with waves that fade out about a cutoff of 510 eV and end at 561, the one k-point (¼, ¼, ¼) and 0.01 eV of Gaussian smearing. The meta-GGA r²SCAN and the screened hybrid HSE06 each relaxed all the atoms, at a fixed lattice. Each cell is a periodic stack of 200 to 350 atoms or so, and a charge's images are corrected for in a model of layered dielectrics. Each charge has the lowest form that a search found near that site with the charge kept at the defect. Where a level lies outside the stack's gap, one of its charges is only metastable, and may lie several eV over a form that gives its carrier to the bands. A layer's band edges are calculated apart, in the same functional on a k-mesh, and lined up by the potential at its inner atoms. They are the bulk material's, and lack a thin layer's confinement, though a monolayer's are those of the lone sheet. A crystal's have r²SCAN's shift from spin–orbit coupling, which nothing else has, and a glass's lie in the tails of its bands. Against 10 measured levels of dangling bonds at Si and SiC under SiO₂, HSE06 was 0.58 eV off on average (28% of the gap). That failed our check, as it did no better between like cases than predicting no change. On Si its +1/0 levels were on average 0.31 eV too low (28%), and its 0/−1 levels 0.13 eV too high (12%). On SiC those of a C adatom over a second-layer C, which may not be the measured centre, were 2.01 eV too high (62%). Against 46 measured levels of main-group defects in bulk crystals, placed in the middle of such stacks' channels, HSE06 gave a value for 43, and was 0.13 eV off on average (7% of the gap). That missed our marks, but beat predicting no change between like cases. Against 24 measured levels of transition metals placed likewise, HSE06 was 0.18 eV off on average (13% of the gap). That passed our check. Against 7 measured valence offsets of heterojunctions, HSE06 was 0.12 eV off on average (23% of their size). That missed our marks, but beat predicting no change between like cases. HSE06's isotropic hyperfine couplings were a median of 22% from 9 measured ones. That missed our marks, but beat predicting no change between like cases."], "members": [{"member": "2.2 Å into the In₀.₅Ga₀.₅As from interface 1, the (001) interface of In₀.₅Ga₀.₅As under InP (at In89, which was bonded to four As)", "note": "In r²SCAN charge −3 lies 0.16 eV lower, by its relaxation alone, once the defect has moved to a site nearby, which isn't counted here. In HSE06's charge +3, +2, +1 and 0 a neighbouring As has moved into the vacant site and left its own, which makes another defect. So a level between such a charge and another joins two different defects. A cell of twice the area moves HSE06's energy of charge 0 by +0.16 eV, so the values aren't converged to better than that.", "HSE06": 0.56, "HISS": 0.71, "TASK": 0.42, "r²SCAN": 0.31}, {"member": "3.7 Å into the InP from interface 1, the (001) interface of In₀.₅Ga₀.₅As under InP (at In127, which was bonded to four P)", "note": "In HSE06's charge +1, 0 and −1 a neighbouring P has moved into the vacant site and left its own, which makes another defect. So a level between such a charge and another joins two different defects. A cell of twice the area moves HSE06's energy of charge −1 by +0.18 eV, so the values aren't converged to better than that.", "HSE06": 0.59, "HISS": 0.73, "TASK": 0.43, "r²SCAN": 0.35}, {"member": "6.7 Å into the InP from interface 1, the (001) interface of In₀.₅Ga₀.₅As under InP (at In144, which was bonded to four P)", "note": "In HSE06's charge +3, +2, +1, 0 and −1 a neighbouring P has moved into the vacant site and left its own, which makes another defect. So a level between such a charge and another joins two different defects. In charge 0 the atoms ended in different forms in HSE06 and r²SCAN, so part of their difference is one of structure. A cell of twice the area moves HSE06's energy of charge −1 by +0.18 eV, so the values aren't converged to better than that.", "HSE06": 0.61, "HISS": 0.74, "TASK": 0.45, "r²SCAN": 0.36}], "agreement": {"margin": 0.05, "HISS against HSE06": {"on_each_member's_sign": {"agree": 3, "disagree": 0}, "on_each_pair's_order": {"agree": 0, "disagree": 0, "too_close_to_tell": 3}, "mean_difference": 0.14, "mean_absolute_difference_as_percent_of_the_mean_size": 23.9, "mean_absolute_difference_in_changes_between_members_as_percent_of_their_mean_size": null}, "TASK against HSE06": {"on_each_member's_sign": {"agree": 3, "disagree": 0}, "on_each_pair's_order": {"agree": 0, "disagree": 0, "too_close_to_tell": 3}, "mean_difference": -0.153, "mean_absolute_difference_as_percent_of_the_mean_size": 26.1, "mean_absolute_difference_in_changes_between_members_as_percent_of_their_mean_size": null}, "r²SCAN against HSE06": {"on_each_member's_sign": {"agree": 3, "disagree": 0}, "on_each_pair's_order": {"agree": 0, "disagree": 0, "too_close_to_tell": 3}, "mean_difference": -0.247, "mean_absolute_difference_as_percent_of_the_mean_size": 42.0, "mean_absolute_difference_in_changes_between_members_as_percent_of_their_mean_size": null}}}]}